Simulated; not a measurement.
{"series": "XPS shifts: single H atoms in oxygen vacancies in amorphous In–Ga–Zn oxide (In:Ga:Zn = 3:1:1)", "what_changes": "the site", "about": "These values are gathered from the members' own records, and the series may have further members that aren't given here. A pair of members is compared in the methods that have both. The methods disagree on it if two put it in opposite orders, each by more than any stated margin, and it's otherwise too close to tell if one is within that margin. Signs are counted likewise. A percentage is null where the mean size is within the margin. Agreement between methods doesn't show that they're right.", "quantities": [{"quantity": "the change from the perfect film in the mean initial-state shift of the O within 4 Å of the defect at charge −1 (with two electrons trapped on metals), in eV", "methods_and_checks": ["Plane-wave PAW DFT in VASP 6.6.1, with the potentials In_d, Ga_d_GW, Zn, O and H, at 450 eV, in a periodic amorphous cell of about 72 metal atoms, made self-consistent at the one k-point (¼, ¼, ¼). Each run begins with a rough one in PBEsol, which in a charged cell gives a BRMIX warning, as it starts from neutral atoms. Every run is a single point at a structure that r²SCAN relaxed in our DFT code, in a cell that a learned potential had quenched. A defect's structure is a minimum from a search about one site. It needn't be the lowest there, nor its charge the stable one. The cell has one defect for about 100 O, and a uniform background cancels any charge. Its O are matched to the perfect film's by the least movement, which also names any vacant site, and a distance from the defect is from the nearest of that site and its H. r²SCAN and LAK are meta-GGAs, and HSE06 is a screened hybrid. A shift is a core electron's binding energy, as XPS sees it, less its element's mean in the perfect cell. An initial-state shift has no hole, and is that of the depth of r²SCAN's 1s level, for the metals too. A shift with the hole comes from the cost in total energy of taking an electron from one atom's O 1s, In 3d, Ga 2p or Zn 2p shell and out of the cell, while the valence electrons relax, without spin, and the atoms and the other core electrons are held. That cost less the 1s level's depth is set against its mean over eight O, or two atoms of that metal, drawn at random from the perfect cell, and the difference is added to the initial-state shift. A defect's cell is aligned with the perfect one on the levels of the half of the atoms that lie furthest from the defect. The atoms described are any hydroxyl's O, the nearest metal to any H on metal and, where electrons are trapped, the nearby metal or pair of metals whose spheres gain most s electrons in r²SCAN. Beside an H, those must also match the metals that hold the electrons in our DFT code. If that leaves no O or no metal, the most changed one is added, which is that within 4 Å whose 1s level the defect moves most, up or down. In, Ga and Zn count as bonded to O within 2.65, 2.35 and 2.5 Å, and to H within 2.45, 2.2 and 2.25, and H to O within 1.3. An initial-state shift can have the wrong sign beside a defect: in our first 450 or so defects, r²SCAN's hole added 0.4 to 1.0 eV at a hydroxyl, and took 0.3 to 1.0 eV from a metal with trapped electrons, 0.2 ± 0.1 from a hydride's metal and 0.1 ± 0.2 from an O beside a vacancy. Beside a charged defect that was alone, with no free carriers, the shifts would be roughly 0.2 eV higher for each positive charge and lower for each negative one, which can be 100% of them, and that isn't added. The few drawn atoms leave the zero of the shifts with a hole unsure by about 0.04 eV, or 8% of a shift of 0.5 eV. In five defects' cells, a cutoff of 600 eV or four k-points moved r²SCAN's shifts by at most 0.01 eV, or 2% of their mean size. Between gases, such shifts were within about 5% of those of PySCF with all electrons, though each metal had only two or three gases. No larger cell was tried, and no second code has repeated a film. Against hydroxyls' measured O 1s shifts in eight crystalline hydroxides and oxyhydroxides, r²SCAN's were 14% (0.16 eV) off on average, mostly too small, which passes our bar of 25%. LAK's and HSE06's were 12% off. In amorphous InGaZnO₄, ZnGa₂O₄ and ZnAl₂O₄, seven separations of O 1s from a metal's line, less the same in that metal's own oxide, were 92% (0.23 eV) off in r²SCAN, which misses that bar, though the sources themselves scatter by 0.1 to 0.3 eV. The shifts of metal–metal bonds in GaSe and InSe had the right sign and were 33% too small, but are too few for a test. No shift at a vacancy or a hydride was checked."], "members": [{"member": "cell 1, site 112", "note": "Its form is shallow in r²SCAN, and may ionise in a larger cell. Its form is of a sort that in HSE06 is almost never as stable as charge +1, except in Ga-rich films with no In.", "r²SCAN": -0.17}, {"member": "cell 1, site 124", "note": "Its form is of a sort that in HSE06 is almost never as stable as charge +1, except in Ga-rich films with no In.", "r²SCAN": -0.1}, {"member": "cell 1, site 95", "note": "Its form is shallow in r²SCAN, and may ionise in a larger cell. Its form lies over another that a wider search found at its site. Its form is of a sort that in HSE06 is almost never as stable as charge +1, except in Ga-rich films with no In.", "r²SCAN": 0.07}, {"member": "cell 2, site 106", "note": "Its form is shallow in r²SCAN, and may ionise in a larger cell. Its form is of a sort that in HSE06 is almost never as stable as charge +1, except in Ga-rich films with no In.", "r²SCAN": -0.05}, {"member": "cell 2, site 159", "note": "Its form is shallow in r²SCAN, and may ionise in a larger cell. Its form lies over another that a wider search found at its site. Its form is of a sort that in HSE06 is almost never as stable as charge +1, except in Ga-rich films with no In.", "r²SCAN": -0.18}, {"member": "cell 2, site 159, from a later search", "note": "Its form is shallow in r²SCAN, and may ionise in a larger cell. Its form is of a sort that in HSE06 is almost never as stable as charge +1, except in Ga-rich films with no In.", "r²SCAN": 0.0}, {"member": "cell 2, site 160", "note": "Its form is shallow in r²SCAN, and may ionise in a larger cell. Its form is of a sort that in HSE06 is almost never as stable as charge +1, except in Ga-rich films with no In.", "r²SCAN": -0.04}, {"member": "cell 3, site 118", "note": "Its form is shallow in r²SCAN, and may ionise in a larger cell. Its form lies over another that a wider search found at its site. Its form is of a sort that in HSE06 is almost never as stable as charge +1, except in Ga-rich films with no In.", "r²SCAN": 0.01}, {"member": "cell 3, site 118, from a later search", "note": "Its form is shallow in r²SCAN, and may ionise in a larger cell. Its form leaves a lasting rearrangement of the film. Its form is of a sort that in HSE06 is almost never as stable as charge +1, except in Ga-rich films with no In.", "r²SCAN": 0.02}, {"member": "cell 3, site 136", "note": "Its form is shallow in r²SCAN, and may ionise in a larger cell. Its form leaves a lasting rearrangement of the film. Its form lies over another that a wider search found at its site. Its form is of a sort that in HSE06 is almost never as stable as charge +1, except in Ga-rich films with no In.", "r²SCAN": -0.17}, {"member": "cell 3, site 136, from a later search", "note": "Its form lies over another that a wider search found at its site. Its form is of a sort that in HSE06 is almost never as stable as charge +1, except in Ga-rich films with no In.", "r²SCAN": -0.06}, {"member": "cell 3, site 71", "note": "Its form lies over another that a wider search found at its site. Its form is of a sort that in HSE06 is almost never as stable as charge +1, except in Ga-rich films with no In.", "r²SCAN": -0.02}, {"member": "cell 4, site 114", "note": "Its form is shallow in r²SCAN, and may ionise in a larger cell. Its form lies over another that a wider search found at its site. Its form is of a sort that in HSE06 is almost never as stable as charge +1, except in Ga-rich films with no In.", "r²SCAN": -0.09}, {"member": "cell 4, site 114, from a later search", "note": "Its form is shallow in r²SCAN, and may ionise in a larger cell. Its form is of a sort that in HSE06 is almost never as stable as charge +1, except in Ga-rich films with no In.", "r²SCAN": -0.07}, {"member": "cell 4, site 144", "note": "Its form is shallow in r²SCAN, and may ionise in a larger cell. Its form lies over another that a wider search found at its site. Its form is of a sort that in HSE06 is almost never as stable as charge +1, except in Ga-rich films with no In.", "r²SCAN": -0.07}, {"member": "cell 4, site 160", "note": "Its form lies over another that a wider search found at its site. Its form is of a sort that in HSE06 is almost never as stable as charge +1, except in Ga-rich films with no In.", "r²SCAN": -0.01}, {"member": "cell 5, site 126", "note": "Its form is shallow in r²SCAN, and may ionise in a larger cell. Its form lies over another that a wider search found at its site. Its form is of a sort that in HSE06 is almost never as stable as charge +1, except in Ga-rich films with no In.", "r²SCAN": -0.05}, {"member": "cell 5, site 99", "note": "Its form is shallow in r²SCAN, and may ionise in a larger cell. Its form leaves a lasting rearrangement of the film. Its form is of a sort that in HSE06 is almost never as stable as charge +1, except in Ga-rich films with no In.", "r²SCAN": 0.04}, {"member": "cell 6, site 152", "note": "Its form is shallow in r²SCAN, and may ionise in a larger cell. Its form is of a sort that in HSE06 is almost never as stable as charge +1, except in Ga-rich films with no In.", "r²SCAN": 0.04}, {"member": "cell 6, site 71", "note": "Its form lies over another that a wider search found at its site. Its form is of a sort that in HSE06 is almost never as stable as charge +1, except in Ga-rich films with no In.", "r²SCAN": -0.08}, {"member": "cell 6, site 71, from a later search", "note": "Its form is shallow in r²SCAN, and may ionise in a larger cell. Its form is of a sort that in HSE06 is almost never as stable as charge +1, except in Ga-rich films with no In.", "r²SCAN": -0.09}, {"member": "cell 6, site 84", "note": "Its form is shallow in r²SCAN, and may ionise in a larger cell. Its form lies over another that a wider search found at its site. Its form is of a sort that in HSE06 is almost never as stable as charge +1, except in Ga-rich films with no In.", "r²SCAN": 0.03}, {"member": "cell 6, site 84, from a later search", "note": "Its form is shallow in r²SCAN, and may ionise in a larger cell. Its form is of a sort that in HSE06 is almost never as stable as charge +1, except in Ga-rich films with no In.", "r²SCAN": -0.1}, {"member": "cell 7, site 113", "note": "Its form lies over another that a wider search found at its site. Its form is of a sort that in HSE06 is almost never as stable as charge +1, except in Ga-rich films with no In.", "r²SCAN": -0.02}, {"member": "cell 7, site 113, from a later search", "note": "Its form leaves a lasting rearrangement of the film. Its form is of a sort that in HSE06 is almost never as stable as charge +1, except in Ga-rich films with no In.", "r²SCAN": -0.08}, {"member": "cell 7, site 115", "note": "Its form is shallow in r²SCAN, and may ionise in a larger cell. Its form lies over another that a wider search found at its site. Its form is of a sort that in HSE06 is almost never as stable as charge +1, except in Ga-rich films with no In. Its form relaxes to another structure in HSE06.", "r²SCAN": -0.1}, {"member": "cell 7, site 151", "note": "Its form is shallow in r²SCAN, and may ionise in a larger cell. Its form lies over another that a wider search found at its site. Its form is of a sort that in HSE06 is almost never as stable as charge +1, except in Ga-rich films with no In.", "r²SCAN": -0.04}, {"member": "cell 7, site 151, from a later search", "note": "Its form is shallow in r²SCAN, and may ionise in a larger cell. Its form lies over another that a wider search found at its site. Its form is of a sort that in HSE06 is almost never as stable as charge +1, except in Ga-rich films with no In.", "r²SCAN": -0.08}, {"member": "cell 8, site 108", "note": "Its form is shallow in r²SCAN, and may ionise in a larger cell. Its form lies over another that a wider search found at its site. Its form is of a sort that in HSE06 is almost never as stable as charge +1, except in Ga-rich films with no In.", "r²SCAN": -0.2}, {"member": "cell 8, site 108, from a later search", "note": "Its form is shallow in r²SCAN, and may ionise in a larger cell. Its form is of a sort that in HSE06 is almost never as stable as charge +1, except in Ga-rich films with no In.", "r²SCAN": -0.12}]}, {"quantity": "the change from the perfect film in the number of the cell's O with an initial-state shift of over +0.8 eV at charge −1 (with two electrons trapped on metals)", "methods_and_checks": ["Plane-wave PAW DFT in VASP 6.6.1, with the potentials In_d, Ga_d_GW, Zn, O and H, at 450 eV, in a periodic amorphous cell of about 72 metal atoms, made self-consistent at the one k-point (¼, ¼, ¼). Each run begins with a rough one in PBEsol, which in a charged cell gives a BRMIX warning, as it starts from neutral atoms. Every run is a single point at a structure that r²SCAN relaxed in our DFT code, in a cell that a learned potential had quenched. A defect's structure is a minimum from a search about one site. It needn't be the lowest there, nor its charge the stable one. The cell has one defect for about 100 O, and a uniform background cancels any charge. Its O are matched to the perfect film's by the least movement, which also names any vacant site, and a distance from the defect is from the nearest of that site and its H. r²SCAN and LAK are meta-GGAs, and HSE06 is a screened hybrid. A shift is a core electron's binding energy, as XPS sees it, less its element's mean in the perfect cell. An initial-state shift has no hole, and is that of the depth of r²SCAN's 1s level, for the metals too. A shift with the hole comes from the cost in total energy of taking an electron from one atom's O 1s, In 3d, Ga 2p or Zn 2p shell and out of the cell, while the valence electrons relax, without spin, and the atoms and the other core electrons are held. That cost less the 1s level's depth is set against its mean over eight O, or two atoms of that metal, drawn at random from the perfect cell, and the difference is added to the initial-state shift. A defect's cell is aligned with the perfect one on the levels of the half of the atoms that lie furthest from the defect. The atoms described are any hydroxyl's O, the nearest metal to any H on metal and, where electrons are trapped, the nearby metal or pair of metals whose spheres gain most s electrons in r²SCAN. Beside an H, those must also match the metals that hold the electrons in our DFT code. If that leaves no O or no metal, the most changed one is added, which is that within 4 Å whose 1s level the defect moves most, up or down. In, Ga and Zn count as bonded to O within 2.65, 2.35 and 2.5 Å, and to H within 2.45, 2.2 and 2.25, and H to O within 1.3. An initial-state shift can have the wrong sign beside a defect: in our first 450 or so defects, r²SCAN's hole added 0.4 to 1.0 eV at a hydroxyl, and took 0.3 to 1.0 eV from a metal with trapped electrons, 0.2 ± 0.1 from a hydride's metal and 0.1 ± 0.2 from an O beside a vacancy. Beside a charged defect that was alone, with no free carriers, the shifts would be roughly 0.2 eV higher for each positive charge and lower for each negative one, which can be 100% of them, and that isn't added. The few drawn atoms leave the zero of the shifts with a hole unsure by about 0.04 eV, or 8% of a shift of 0.5 eV. In five defects' cells, a cutoff of 600 eV or four k-points moved r²SCAN's shifts by at most 0.01 eV, or 2% of their mean size. Between gases, such shifts were within about 5% of those of PySCF with all electrons, though each metal had only two or three gases. No larger cell was tried, and no second code has repeated a film. Against hydroxyls' measured O 1s shifts in eight crystalline hydroxides and oxyhydroxides, r²SCAN's were 14% (0.16 eV) off on average, mostly too small, which passes our bar of 25%. LAK's and HSE06's were 12% off. In amorphous InGaZnO₄, ZnGa₂O₄ and ZnAl₂O₄, seven separations of O 1s from a metal's line, less the same in that metal's own oxide, were 92% (0.23 eV) off in r²SCAN, which misses that bar, though the sources themselves scatter by 0.1 to 0.3 eV. The shifts of metal–metal bonds in GaSe and InSe had the right sign and were 33% too small, but are too few for a test. No shift at a vacancy or a hydride was checked."], "members": [{"member": "cell 1, site 112", "note": "Its form is shallow in r²SCAN, and may ionise in a larger cell. Its form is of a sort that in HSE06 is almost never as stable as charge +1, except in Ga-rich films with no In.", "r²SCAN": -2.0}, {"member": "cell 1, site 124", "note": "Its form is of a sort that in HSE06 is almost never as stable as charge +1, except in Ga-rich films with no In.", "r²SCAN": -1.0}, {"member": "cell 1, site 95", "note": "Its form is shallow in r²SCAN, and may ionise in a larger cell. Its form lies over another that a wider search found at its site. Its form is of a sort that in HSE06 is almost never as stable as charge +1, except in Ga-rich films with no In.", "r²SCAN": -1.0}, {"member": "cell 2, site 106", "note": "Its form is shallow in r²SCAN, and may ionise in a larger cell. Its form is of a sort that in HSE06 is almost never as stable as charge +1, except in Ga-rich films with no In.", "r²SCAN": 0.0}, {"member": "cell 2, site 159", "note": "Its form is shallow in r²SCAN, and may ionise in a larger cell. Its form lies over another that a wider search found at its site. Its form is of a sort that in HSE06 is almost never as stable as charge +1, except in Ga-rich films with no In.", "r²SCAN": 0.0}, {"member": "cell 2, site 159, from a later search", "note": "Its form is shallow in r²SCAN, and may ionise in a larger cell. Its form is of a sort that in HSE06 is almost never as stable as charge +1, except in Ga-rich films with no In.", "r²SCAN": -1.0}, {"member": "cell 2, site 160", "note": "Its form is shallow in r²SCAN, and may ionise in a larger cell. Its form is of a sort that in HSE06 is almost never as stable as charge +1, except in Ga-rich films with no In.", "r²SCAN": 1.0}, {"member": "cell 3, site 118", "note": "Its form is shallow in r²SCAN, and may ionise in a larger cell. Its form lies over another that a wider search found at its site. Its form is of a sort that in HSE06 is almost never as stable as charge +1, except in Ga-rich films with no In.", "r²SCAN": 1.0}, {"member": "cell 3, site 118, from a later search", "note": "Its form is shallow in r²SCAN, and may ionise in a larger cell. Its form leaves a lasting rearrangement of the film. Its form is of a sort that in HSE06 is almost never as stable as charge +1, except in Ga-rich films with no In.", "r²SCAN": 0.0}, {"member": "cell 3, site 136", "note": "Its form is shallow in r²SCAN, and may ionise in a larger cell. Its form leaves a lasting rearrangement of the film. Its form lies over another that a wider search found at its site. Its form is of a sort that in HSE06 is almost never as stable as charge +1, except in Ga-rich films with no In.", "r²SCAN": -2.0}, {"member": "cell 3, site 136, from a later search", "note": "Its form lies over another that a wider search found at its site. Its form is of a sort that in HSE06 is almost never as stable as charge +1, except in Ga-rich films with no In.", "r²SCAN": 0.0}, {"member": "cell 3, site 71", "note": "Its form lies over another that a wider search found at its site. Its form is of a sort that in HSE06 is almost never as stable as charge +1, except in Ga-rich films with no In.", "r²SCAN": 0.0}, {"member": "cell 4, site 114", "note": "Its form is shallow in r²SCAN, and may ionise in a larger cell. Its form lies over another that a wider search found at its site. Its form is of a sort that in HSE06 is almost never as stable as charge +1, except in Ga-rich films with no In.", "r²SCAN": -1.0}, {"member": "cell 4, site 114, from a later search", "note": "Its form is shallow in r²SCAN, and may ionise in a larger cell. Its form is of a sort that in HSE06 is almost never as stable as charge +1, except in Ga-rich films with no In.", "r²SCAN": -1.0}, {"member": "cell 4, site 144", "note": "Its form is shallow in r²SCAN, and may ionise in a larger cell. Its form lies over another that a wider search found at its site. Its form is of a sort that in HSE06 is almost never as stable as charge +1, except in Ga-rich films with no In.", "r²SCAN": -1.0}, {"member": "cell 4, site 160", "note": "Its form lies over another that a wider search found at its site. Its form is of a sort that in HSE06 is almost never as stable as charge +1, except in Ga-rich films with no In.", "r²SCAN": 0.0}, {"member": "cell 5, site 126", "note": "Its form is shallow in r²SCAN, and may ionise in a larger cell. Its form lies over another that a wider search found at its site. Its form is of a sort that in HSE06 is almost never as stable as charge +1, except in Ga-rich films with no In.", "r²SCAN": 0.0}, {"member": "cell 5, site 99", "note": "Its form is shallow in r²SCAN, and may ionise in a larger cell. Its form leaves a lasting rearrangement of the film. Its form is of a sort that in HSE06 is almost never as stable as charge +1, except in Ga-rich films with no In.", "r²SCAN": 0.0}, {"member": "cell 6, site 152", "note": "Its form is shallow in r²SCAN, and may ionise in a larger cell. Its form is of a sort that in HSE06 is almost never as stable as charge +1, except in Ga-rich films with no In.", "r²SCAN": 1.0}, {"member": "cell 6, site 71", "note": "Its form lies over another that a wider search found at its site. Its form is of a sort that in HSE06 is almost never as stable as charge +1, except in Ga-rich films with no In.", "r²SCAN": 0.0}, {"member": "cell 6, site 71, from a later search", "note": "Its form is shallow in r²SCAN, and may ionise in a larger cell. Its form is of a sort that in HSE06 is almost never as stable as charge +1, except in Ga-rich films with no In.", "r²SCAN": 0.0}, {"member": "cell 6, site 84", "note": "Its form is shallow in r²SCAN, and may ionise in a larger cell. Its form lies over another that a wider search found at its site. Its form is of a sort that in HSE06 is almost never as stable as charge +1, except in Ga-rich films with no In.", "r²SCAN": 0.0}, {"member": "cell 6, site 84, from a later search", "note": "Its form is shallow in r²SCAN, and may ionise in a larger cell. Its form is of a sort that in HSE06 is almost never as stable as charge +1, except in Ga-rich films with no In.", "r²SCAN": 1.0}, {"member": "cell 7, site 113", "note": "Its form lies over another that a wider search found at its site. Its form is of a sort that in HSE06 is almost never as stable as charge +1, except in Ga-rich films with no In.", "r²SCAN": 0.0}, {"member": "cell 7, site 113, from a later search", "note": "Its form leaves a lasting rearrangement of the film. Its form is of a sort that in HSE06 is almost never as stable as charge +1, except in Ga-rich films with no In.", "r²SCAN": 1.0}, {"member": "cell 7, site 115", "note": "Its form is shallow in r²SCAN, and may ionise in a larger cell. Its form lies over another that a wider search found at its site. Its form is of a sort that in HSE06 is almost never as stable as charge +1, except in Ga-rich films with no In. Its form relaxes to another structure in HSE06.", "r²SCAN": 0.0}, {"member": "cell 7, site 151", "note": "Its form is shallow in r²SCAN, and may ionise in a larger cell. Its form lies over another that a wider search found at its site. Its form is of a sort that in HSE06 is almost never as stable as charge +1, except in Ga-rich films with no In.", "r²SCAN": 0.0}, {"member": "cell 7, site 151, from a later search", "note": "Its form is shallow in r²SCAN, and may ionise in a larger cell. Its form lies over another that a wider search found at its site. Its form is of a sort that in HSE06 is almost never as stable as charge +1, except in Ga-rich films with no In.", "r²SCAN": 0.0}, {"member": "cell 8, site 108", "note": "Its form is shallow in r²SCAN, and may ionise in a larger cell. Its form lies over another that a wider search found at its site. Its form is of a sort that in HSE06 is almost never as stable as charge +1, except in Ga-rich films with no In.", "r²SCAN": 0.0}, {"member": "cell 8, site 108, from a later search", "note": "Its form is shallow in r²SCAN, and may ionise in a larger cell. Its form is of a sort that in HSE06 is almost never as stable as charge +1, except in Ga-rich films with no In.", "r²SCAN": 0.0}]}, {"quantity": "the change from the perfect film in the mean initial-state shift of the O within 4 Å of the defect at charge +1, in eV", "methods_and_checks": ["Plane-wave PAW DFT in VASP 6.6.1, with the potentials In_d, Ga_d_GW, Zn, O and H, at 450 eV, in a periodic amorphous cell of about 72 metal atoms, made self-consistent at the one k-point (¼, ¼, ¼). Each run begins with a rough one in PBEsol, which in a charged cell gives a BRMIX warning, as it starts from neutral atoms. Every run is a single point at a structure that r²SCAN relaxed in our DFT code, in a cell that a learned potential had quenched. A defect's structure is a minimum from a search about one site. It needn't be the lowest there, nor its charge the stable one. The cell has one defect for about 100 O, and a uniform background cancels any charge. Its O are matched to the perfect film's by the least movement, which also names any vacant site, and a distance from the defect is from the nearest of that site and its H. r²SCAN and LAK are meta-GGAs, and HSE06 is a screened hybrid. A shift is a core electron's binding energy, as XPS sees it, less its element's mean in the perfect cell. An initial-state shift has no hole, and is that of the depth of r²SCAN's 1s level, for the metals too. A shift with the hole comes from the cost in total energy of taking an electron from one atom's O 1s, In 3d, Ga 2p or Zn 2p shell and out of the cell, while the valence electrons relax, without spin, and the atoms and the other core electrons are held. That cost less the 1s level's depth is set against its mean over eight O, or two atoms of that metal, drawn at random from the perfect cell, and the difference is added to the initial-state shift. A defect's cell is aligned with the perfect one on the levels of the half of the atoms that lie furthest from the defect. The atoms described are any hydroxyl's O, the nearest metal to any H on metal and, where electrons are trapped, the nearby metal or pair of metals whose spheres gain most s electrons in r²SCAN. Beside an H, those must also match the metals that hold the electrons in our DFT code. If that leaves no O or no metal, the most changed one is added, which is that within 4 Å whose 1s level the defect moves most, up or down. In, Ga and Zn count as bonded to O within 2.65, 2.35 and 2.5 Å, and to H within 2.45, 2.2 and 2.25, and H to O within 1.3. An initial-state shift can have the wrong sign beside a defect: in our first 450 or so defects, r²SCAN's hole added 0.4 to 1.0 eV at a hydroxyl, and took 0.3 to 1.0 eV from a metal with trapped electrons, 0.2 ± 0.1 from a hydride's metal and 0.1 ± 0.2 from an O beside a vacancy. Beside a charged defect that was alone, with no free carriers, the shifts would be roughly 0.2 eV higher for each positive charge and lower for each negative one, which can be 100% of them, and that isn't added. The few drawn atoms leave the zero of the shifts with a hole unsure by about 0.04 eV, or 8% of a shift of 0.5 eV. In five defects' cells, a cutoff of 600 eV or four k-points moved r²SCAN's shifts by at most 0.01 eV, or 2% of their mean size. Between gases, such shifts were within about 5% of those of PySCF with all electrons, though each metal had only two or three gases. No larger cell was tried, and no second code has repeated a film. Against hydroxyls' measured O 1s shifts in eight crystalline hydroxides and oxyhydroxides, r²SCAN's were 14% (0.16 eV) off on average, mostly too small, which passes our bar of 25%. LAK's and HSE06's were 12% off. In amorphous InGaZnO₄, ZnGa₂O₄ and ZnAl₂O₄, seven separations of O 1s from a metal's line, less the same in that metal's own oxide, were 92% (0.23 eV) off in r²SCAN, which misses that bar, though the sources themselves scatter by 0.1 to 0.3 eV. The shifts of metal–metal bonds in GaSe and InSe had the right sign and were 33% too small, but are too few for a test. No shift at a vacancy or a hydride was checked."], "members": [{"member": "cell 1, site 112", "r²SCAN": 0.13}, {"member": "cell 1, site 124", "r²SCAN": 0.17}, {"member": "cell 1, site 95", "note": "Its form leaves a lasting rearrangement of the film.", "r²SCAN": 0.02}, {"member": "cell 2, site 106", "r²SCAN": 0.15}, {"member": "cell 2, site 159", "r²SCAN": 0.13}, {"member": "cell 2, site 160", "r²SCAN": 0.07}, {"member": "cell 3, site 118", "r²SCAN": 0.1}, {"member": "cell 3, site 136", "r²SCAN": -0.04}, {"member": "cell 3, site 71", "r²SCAN": 0.11}, {"member": "cell 4, site 114", "note": "Its form leaves a lasting rearrangement of the film.", "r²SCAN": 0.1}, {"member": "cell 4, site 144", "r²SCAN": 0.14}, {"member": "cell 4, site 160", "r²SCAN": 0.2}, {"member": "cell 5, site 107", "r²SCAN": 0.07}, {"member": "cell 5, site 126", "note": "Its form leaves a lasting rearrangement of the film.", "r²SCAN": 0.05}, {"member": "cell 5, site 99", "r²SCAN": 0.18}, {"member": "cell 6, site 152", "r²SCAN": 0.08}, {"member": "cell 6, site 71", "r²SCAN": 0.18}, {"member": "cell 6, site 84", "r²SCAN": 0.12}, {"member": "cell 7, site 113", "r²SCAN": 0.15}, {"member": "cell 7, site 115", "note": "Its form leaves a lasting rearrangement of the film.", "r²SCAN": -0.04}, {"member": "cell 7, site 151", "r²SCAN": 0.05}, {"member": "cell 8, site 108", "r²SCAN": -0.17}, {"member": "cell 8, site 110", "r²SCAN": 0.14}, {"member": "cell 8, site 148", "r²SCAN": 0.11}]}, {"quantity": "the change from the perfect film in the number of the cell's O with an initial-state shift of over +0.8 eV at charge +1", "methods_and_checks": ["Plane-wave PAW DFT in VASP 6.6.1, with the potentials In_d, Ga_d_GW, Zn, O and H, at 450 eV, in a periodic amorphous cell of about 72 metal atoms, made self-consistent at the one k-point (¼, ¼, ¼). Each run begins with a rough one in PBEsol, which in a charged cell gives a BRMIX warning, as it starts from neutral atoms. Every run is a single point at a structure that r²SCAN relaxed in our DFT code, in a cell that a learned potential had quenched. A defect's structure is a minimum from a search about one site. It needn't be the lowest there, nor its charge the stable one. The cell has one defect for about 100 O, and a uniform background cancels any charge. Its O are matched to the perfect film's by the least movement, which also names any vacant site, and a distance from the defect is from the nearest of that site and its H. r²SCAN and LAK are meta-GGAs, and HSE06 is a screened hybrid. A shift is a core electron's binding energy, as XPS sees it, less its element's mean in the perfect cell. An initial-state shift has no hole, and is that of the depth of r²SCAN's 1s level, for the metals too. A shift with the hole comes from the cost in total energy of taking an electron from one atom's O 1s, In 3d, Ga 2p or Zn 2p shell and out of the cell, while the valence electrons relax, without spin, and the atoms and the other core electrons are held. That cost less the 1s level's depth is set against its mean over eight O, or two atoms of that metal, drawn at random from the perfect cell, and the difference is added to the initial-state shift. A defect's cell is aligned with the perfect one on the levels of the half of the atoms that lie furthest from the defect. The atoms described are any hydroxyl's O, the nearest metal to any H on metal and, where electrons are trapped, the nearby metal or pair of metals whose spheres gain most s electrons in r²SCAN. Beside an H, those must also match the metals that hold the electrons in our DFT code. If that leaves no O or no metal, the most changed one is added, which is that within 4 Å whose 1s level the defect moves most, up or down. In, Ga and Zn count as bonded to O within 2.65, 2.35 and 2.5 Å, and to H within 2.45, 2.2 and 2.25, and H to O within 1.3. An initial-state shift can have the wrong sign beside a defect: in our first 450 or so defects, r²SCAN's hole added 0.4 to 1.0 eV at a hydroxyl, and took 0.3 to 1.0 eV from a metal with trapped electrons, 0.2 ± 0.1 from a hydride's metal and 0.1 ± 0.2 from an O beside a vacancy. Beside a charged defect that was alone, with no free carriers, the shifts would be roughly 0.2 eV higher for each positive charge and lower for each negative one, which can be 100% of them, and that isn't added. The few drawn atoms leave the zero of the shifts with a hole unsure by about 0.04 eV, or 8% of a shift of 0.5 eV. In five defects' cells, a cutoff of 600 eV or four k-points moved r²SCAN's shifts by at most 0.01 eV, or 2% of their mean size. Between gases, such shifts were within about 5% of those of PySCF with all electrons, though each metal had only two or three gases. No larger cell was tried, and no second code has repeated a film. Against hydroxyls' measured O 1s shifts in eight crystalline hydroxides and oxyhydroxides, r²SCAN's were 14% (0.16 eV) off on average, mostly too small, which passes our bar of 25%. LAK's and HSE06's were 12% off. In amorphous InGaZnO₄, ZnGa₂O₄ and ZnAl₂O₄, seven separations of O 1s from a metal's line, less the same in that metal's own oxide, were 92% (0.23 eV) off in r²SCAN, which misses that bar, though the sources themselves scatter by 0.1 to 0.3 eV. The shifts of metal–metal bonds in GaSe and InSe had the right sign and were 33% too small, but are too few for a test. No shift at a vacancy or a hydride was checked."], "members": [{"member": "cell 1, site 112", "r²SCAN": 0.0}, {"member": "cell 1, site 124", "r²SCAN": -1.0}, {"member": "cell 1, site 95", "note": "Its form leaves a lasting rearrangement of the film.", "r²SCAN": -2.0}, {"member": "cell 2, site 106", "r²SCAN": 0.0}, {"member": "cell 2, site 159", "r²SCAN": 1.0}, {"member": "cell 2, site 160", "r²SCAN": 1.0}, {"member": "cell 3, site 118", "r²SCAN": 1.0}, {"member": "cell 3, site 136", "r²SCAN": -1.0}, {"member": "cell 3, site 71", "r²SCAN": -1.0}, {"member": "cell 4, site 114", "note": "Its form leaves a lasting rearrangement of the film.", "r²SCAN": 1.0}, {"member": "cell 4, site 144", "r²SCAN": -1.0}, {"member": "cell 4, site 160", "r²SCAN": 1.0}, {"member": "cell 5, site 107", "r²SCAN": 0.0}, {"member": "cell 5, site 126", "note": "Its form leaves a lasting rearrangement of the film.", "r²SCAN": 1.0}, {"member": "cell 5, site 99", "r²SCAN": 0.0}, {"member": "cell 6, site 152", "r²SCAN": 0.0}, {"member": "cell 6, site 71", "r²SCAN": 0.0}, {"member": "cell 6, site 84", "r²SCAN": 4.0}, {"member": "cell 7, site 113", "r²SCAN": 1.0}, {"member": "cell 7, site 115", "note": "Its form leaves a lasting rearrangement of the film.", "r²SCAN": 1.0}, {"member": "cell 7, site 151", "r²SCAN": 0.0}, {"member": "cell 8, site 108", "r²SCAN": 0.0}, {"member": "cell 8, site 110", "r²SCAN": 0.0}, {"member": "cell 8, site 148", "r²SCAN": 0.0}]}, {"quantity": "the Ga 2p shift of the nearest metal to an H on metal at charge −1 (with two electrons trapped on metals), with the hole, in eV", "methods_and_checks": ["Plane-wave PAW DFT in VASP 6.6.1, with the potentials In_d, Ga_d_GW, Zn, O and H, at 450 eV, in a periodic amorphous cell of about 72 metal atoms, made self-consistent at the one k-point (¼, ¼, ¼). Each run begins with a rough one in PBEsol, which in a charged cell gives a BRMIX warning, as it starts from neutral atoms. Every run is a single point at a structure that r²SCAN relaxed in our DFT code, in a cell that a learned potential had quenched. A defect's structure is a minimum from a search about one site. It needn't be the lowest there, nor its charge the stable one. The cell has one defect for about 100 O, and a uniform background cancels any charge. Its O are matched to the perfect film's by the least movement, which also names any vacant site, and a distance from the defect is from the nearest of that site and its H. r²SCAN and LAK are meta-GGAs, and HSE06 is a screened hybrid. A shift is a core electron's binding energy, as XPS sees it, less its element's mean in the perfect cell. An initial-state shift has no hole, and is that of the depth of r²SCAN's 1s level, for the metals too. A shift with the hole comes from the cost in total energy of taking an electron from one atom's O 1s, In 3d, Ga 2p or Zn 2p shell and out of the cell, while the valence electrons relax, without spin, and the atoms and the other core electrons are held. That cost less the 1s level's depth is set against its mean over eight O, or two atoms of that metal, drawn at random from the perfect cell, and the difference is added to the initial-state shift. A defect's cell is aligned with the perfect one on the levels of the half of the atoms that lie furthest from the defect. The atoms described are any hydroxyl's O, the nearest metal to any H on metal and, where electrons are trapped, the nearby metal or pair of metals whose spheres gain most s electrons in r²SCAN. Beside an H, those must also match the metals that hold the electrons in our DFT code. If that leaves no O or no metal, the most changed one is added, which is that within 4 Å whose 1s level the defect moves most, up or down. In, Ga and Zn count as bonded to O within 2.65, 2.35 and 2.5 Å, and to H within 2.45, 2.2 and 2.25, and H to O within 1.3. An initial-state shift can have the wrong sign beside a defect: in our first 450 or so defects, r²SCAN's hole added 0.4 to 1.0 eV at a hydroxyl, and took 0.3 to 1.0 eV from a metal with trapped electrons, 0.2 ± 0.1 from a hydride's metal and 0.1 ± 0.2 from an O beside a vacancy. Beside a charged defect that was alone, with no free carriers, the shifts would be roughly 0.2 eV higher for each positive charge and lower for each negative one, which can be 100% of them, and that isn't added. The few drawn atoms leave the zero of the shifts with a hole unsure by about 0.04 eV, or 8% of a shift of 0.5 eV. In five defects' cells, a cutoff of 600 eV or four k-points moved r²SCAN's shifts by at most 0.01 eV, or 2% of their mean size. Between gases, such shifts were within about 5% of those of PySCF with all electrons, though each metal had only two or three gases. No larger cell was tried, and no second code has repeated a film. Against hydroxyls' measured O 1s shifts in eight crystalline hydroxides and oxyhydroxides, r²SCAN's were 14% (0.16 eV) off on average, mostly too small, which passes our bar of 25%. LAK's and HSE06's were 12% off. In amorphous InGaZnO₄, ZnGa₂O₄ and ZnAl₂O₄, seven separations of O 1s from a metal's line, less the same in that metal's own oxide, were 92% (0.23 eV) off in r²SCAN, which misses that bar, though the sources themselves scatter by 0.1 to 0.3 eV. The shifts of metal–metal bonds in GaSe and InSe had the right sign and were 33% too small, but are too few for a test. No shift at a vacancy or a hydride was checked."], "members": [{"member": "cell 1, site 112, Ga 52 (3 O and 1 H)", "note": "Its form is shallow in r²SCAN, and may ionise in a larger cell. Its form is of a sort that in HSE06 is almost never as stable as charge +1, except in Ga-rich films with no In.", "r²SCAN": 0.1, "LAK": 0.05, "HSE06": 0.08}, {"member": "cell 3, site 136, Ga 50 (4 O and 1 H)", "note": "Its form is shallow in r²SCAN, and may ionise in a larger cell. Its form leaves a lasting rearrangement of the film. Its form lies over another that a wider search found at its site. Its form is of a sort that in HSE06 is almost never as stable as charge +1, except in Ga-rich films with no In.", "r²SCAN": -0.13, "LAK": -0.13, "HSE06": -0.15}, {"member": "cell 4, site 144, Ga 47 (4 O and 1 H)", "note": "Its form is shallow in r²SCAN, and may ionise in a larger cell. Its form lies over another that a wider search found at its site. Its form is of a sort that in HSE06 is almost never as stable as charge +1, except in Ga-rich films with no In.", "r²SCAN": -0.27, "LAK": -0.3, "HSE06": -0.27}, {"member": "cell 4, site 160, Ga 51 (4 O and 1 H)", "note": "Its form lies over another that a wider search found at its site. Its form is of a sort that in HSE06 is almost never as stable as charge +1, except in Ga-rich films with no In.", "r²SCAN": -0.23, "LAK": -0.19, "HSE06": -0.28}, {"member": "cell 6, site 71, Ga 42 (3 O and 1 H)", "note": "Its form lies over another that a wider search found at its site. Its form is of a sort that in HSE06 is almost never as stable as charge +1, except in Ga-rich films with no In.", "r²SCAN": -0.61, "LAK": -0.62, "HSE06": -0.68}], "agreement": {"margin": 0.05, "all methods": {"on_each_member's_sign": {"agree": 4, "disagree": 0, "too_close_to_tell": 1}, "on_each_pair's_order": {"agree": 9, "disagree": 0, "too_close_to_tell": 1}}, "LAK against r²SCAN": {"on_each_member's_sign": {"agree": 4, "disagree": 0, "too_close_to_tell": 1}, "on_each_pair's_order": {"agree": 9, "disagree": 0, "too_close_to_tell": 1}, "mean_difference": -0.01, "mean_absolute_difference_as_percent_of_the_mean_size": 9.7, "mean_absolute_difference_in_changes_between_members_as_percent_of_their_mean_size": 13.5}, "HSE06 against r²SCAN": {"on_each_member's_sign": {"agree": 5, "disagree": 0}, "on_each_pair's_order": {"agree": 9, "disagree": 0, "too_close_to_tell": 1}, "mean_difference": -0.032, "mean_absolute_difference_as_percent_of_the_mean_size": 11.9, "mean_absolute_difference_in_changes_between_members_as_percent_of_their_mean_size": 10.9}}}, {"quantity": "the Ga 2p shift of the nearest metal to an H on metal at charge +1, with the hole, in eV", "methods_and_checks": ["Plane-wave PAW DFT in VASP 6.6.1, with the potentials In_d, Ga_d_GW, Zn, O and H, at 450 eV, in a periodic amorphous cell of about 72 metal atoms, made self-consistent at the one k-point (¼, ¼, ¼). Each run begins with a rough one in PBEsol, which in a charged cell gives a BRMIX warning, as it starts from neutral atoms. Every run is a single point at a structure that r²SCAN relaxed in our DFT code, in a cell that a learned potential had quenched. A defect's structure is a minimum from a search about one site. It needn't be the lowest there, nor its charge the stable one. The cell has one defect for about 100 O, and a uniform background cancels any charge. Its O are matched to the perfect film's by the least movement, which also names any vacant site, and a distance from the defect is from the nearest of that site and its H. r²SCAN and LAK are meta-GGAs, and HSE06 is a screened hybrid. A shift is a core electron's binding energy, as XPS sees it, less its element's mean in the perfect cell. An initial-state shift has no hole, and is that of the depth of r²SCAN's 1s level, for the metals too. A shift with the hole comes from the cost in total energy of taking an electron from one atom's O 1s, In 3d, Ga 2p or Zn 2p shell and out of the cell, while the valence electrons relax, without spin, and the atoms and the other core electrons are held. That cost less the 1s level's depth is set against its mean over eight O, or two atoms of that metal, drawn at random from the perfect cell, and the difference is added to the initial-state shift. A defect's cell is aligned with the perfect one on the levels of the half of the atoms that lie furthest from the defect. The atoms described are any hydroxyl's O, the nearest metal to any H on metal and, where electrons are trapped, the nearby metal or pair of metals whose spheres gain most s electrons in r²SCAN. Beside an H, those must also match the metals that hold the electrons in our DFT code. If that leaves no O or no metal, the most changed one is added, which is that within 4 Å whose 1s level the defect moves most, up or down. In, Ga and Zn count as bonded to O within 2.65, 2.35 and 2.5 Å, and to H within 2.45, 2.2 and 2.25, and H to O within 1.3. An initial-state shift can have the wrong sign beside a defect: in our first 450 or so defects, r²SCAN's hole added 0.4 to 1.0 eV at a hydroxyl, and took 0.3 to 1.0 eV from a metal with trapped electrons, 0.2 ± 0.1 from a hydride's metal and 0.1 ± 0.2 from an O beside a vacancy. Beside a charged defect that was alone, with no free carriers, the shifts would be roughly 0.2 eV higher for each positive charge and lower for each negative one, which can be 100% of them, and that isn't added. The few drawn atoms leave the zero of the shifts with a hole unsure by about 0.04 eV, or 8% of a shift of 0.5 eV. In five defects' cells, a cutoff of 600 eV or four k-points moved r²SCAN's shifts by at most 0.01 eV, or 2% of their mean size. Between gases, such shifts were within about 5% of those of PySCF with all electrons, though each metal had only two or three gases. No larger cell was tried, and no second code has repeated a film. Against hydroxyls' measured O 1s shifts in eight crystalline hydroxides and oxyhydroxides, r²SCAN's were 14% (0.16 eV) off on average, mostly too small, which passes our bar of 25%. LAK's and HSE06's were 12% off. In amorphous InGaZnO₄, ZnGa₂O₄ and ZnAl₂O₄, seven separations of O 1s from a metal's line, less the same in that metal's own oxide, were 92% (0.23 eV) off in r²SCAN, which misses that bar, though the sources themselves scatter by 0.1 to 0.3 eV. The shifts of metal–metal bonds in GaSe and InSe had the right sign and were 33% too small, but are too few for a test. No shift at a vacancy or a hydride was checked."], "members": [{"member": "cell 1, site 112, Ga 52 (4 O and 1 H)", "r²SCAN": 0.46, "LAK": 0.46, "HSE06": 0.52}, {"member": "cell 3, site 136, Ga 50 (4 O and 1 H)", "r²SCAN": -0.06, "LAK": -0.06, "HSE06": -0.07}, {"member": "cell 3, site 71, Ga 48 (3 O and 1 H)", "r²SCAN": 0.01, "LAK": 0.02, "HSE06": 0.01}, {"member": "cell 4, site 160, Ga 51 (4 O and 1 H)", "r²SCAN": 0.29, "LAK": 0.34, "HSE06": 0.27}, {"member": "cell 6, site 71, Ga 42 (3 O and 1 H)", "r²SCAN": -0.15, "LAK": -0.14, "HSE06": -0.18}, {"member": "cell 7, site 113, Ga 48 (4 O and 1 H)", "r²SCAN": 0.61, "LAK": 0.63, "HSE06": 0.65}, {"member": "cell 7, site 115, Ga 47 (3 O and 1 H)", "note": "Its form leaves a lasting rearrangement of the film.", "r²SCAN": 0.25, "LAK": 0.26, "HSE06": 0.26}, {"member": "cell 8, site 148, Ga 50 (4 O and 1 H)", "r²SCAN": -0.34, "LAK": -0.32, "HSE06": -0.39}], "agreement": {"margin": 0.05, "all methods": {"on_each_member's_sign": {"agree": 7, "disagree": 0, "too_close_to_tell": 1}, "on_each_pair's_order": {"agree": 27, "disagree": 0, "too_close_to_tell": 1}}, "LAK against r²SCAN": {"on_each_member's_sign": {"agree": 7, "disagree": 0, "too_close_to_tell": 1}, "on_each_pair's_order": {"agree": 27, "disagree": 0, "too_close_to_tell": 1}, "mean_difference": 0.015, "mean_absolute_difference_as_percent_of_the_mean_size": 5.5, "mean_absolute_difference_in_changes_between_members_as_percent_of_their_mean_size": 4.4}, "HSE06 against r²SCAN": {"on_each_member's_sign": {"agree": 7, "disagree": 0, "too_close_to_tell": 1}, "on_each_pair's_order": {"agree": 27, "disagree": 0, "too_close_to_tell": 1}, "mean_difference": 0.0, "mean_absolute_difference_as_percent_of_the_mean_size": 10.1, "mean_absolute_difference_in_changes_between_members_as_percent_of_their_mean_size": 11.1}}}, {"quantity": "the In 3d shift of a metal with a share of the trapped electrons at charge −1 (with two electrons trapped on metals), with the hole, in eV", "methods_and_checks": ["Plane-wave PAW DFT in VASP 6.6.1, with the potentials In_d, Ga_d_GW, Zn, O and H, at 450 eV, in a periodic amorphous cell of about 72 metal atoms, made self-consistent at the one k-point (¼, ¼, ¼). Each run begins with a rough one in PBEsol, which in a charged cell gives a BRMIX warning, as it starts from neutral atoms. Every run is a single point at a structure that r²SCAN relaxed in our DFT code, in a cell that a learned potential had quenched. A defect's structure is a minimum from a search about one site. It needn't be the lowest there, nor its charge the stable one. The cell has one defect for about 100 O, and a uniform background cancels any charge. Its O are matched to the perfect film's by the least movement, which also names any vacant site, and a distance from the defect is from the nearest of that site and its H. r²SCAN and LAK are meta-GGAs, and HSE06 is a screened hybrid. A shift is a core electron's binding energy, as XPS sees it, less its element's mean in the perfect cell. An initial-state shift has no hole, and is that of the depth of r²SCAN's 1s level, for the metals too. A shift with the hole comes from the cost in total energy of taking an electron from one atom's O 1s, In 3d, Ga 2p or Zn 2p shell and out of the cell, while the valence electrons relax, without spin, and the atoms and the other core electrons are held. That cost less the 1s level's depth is set against its mean over eight O, or two atoms of that metal, drawn at random from the perfect cell, and the difference is added to the initial-state shift. A defect's cell is aligned with the perfect one on the levels of the half of the atoms that lie furthest from the defect. The atoms described are any hydroxyl's O, the nearest metal to any H on metal and, where electrons are trapped, the nearby metal or pair of metals whose spheres gain most s electrons in r²SCAN. Beside an H, those must also match the metals that hold the electrons in our DFT code. If that leaves no O or no metal, the most changed one is added, which is that within 4 Å whose 1s level the defect moves most, up or down. In, Ga and Zn count as bonded to O within 2.65, 2.35 and 2.5 Å, and to H within 2.45, 2.2 and 2.25, and H to O within 1.3. An initial-state shift can have the wrong sign beside a defect: in our first 450 or so defects, r²SCAN's hole added 0.4 to 1.0 eV at a hydroxyl, and took 0.3 to 1.0 eV from a metal with trapped electrons, 0.2 ± 0.1 from a hydride's metal and 0.1 ± 0.2 from an O beside a vacancy. Beside a charged defect that was alone, with no free carriers, the shifts would be roughly 0.2 eV higher for each positive charge and lower for each negative one, which can be 100% of them, and that isn't added. The few drawn atoms leave the zero of the shifts with a hole unsure by about 0.04 eV, or 8% of a shift of 0.5 eV. In five defects' cells, a cutoff of 600 eV or four k-points moved r²SCAN's shifts by at most 0.01 eV, or 2% of their mean size. Between gases, such shifts were within about 5% of those of PySCF with all electrons, though each metal had only two or three gases. No larger cell was tried, and no second code has repeated a film. Against hydroxyls' measured O 1s shifts in eight crystalline hydroxides and oxyhydroxides, r²SCAN's were 14% (0.16 eV) off on average, mostly too small, which passes our bar of 25%. LAK's and HSE06's were 12% off. In amorphous InGaZnO₄, ZnGa₂O₄ and ZnAl₂O₄, seven separations of O 1s from a metal's line, less the same in that metal's own oxide, were 92% (0.23 eV) off in r²SCAN, which misses that bar, though the sources themselves scatter by 0.1 to 0.3 eV. The shifts of metal–metal bonds in GaSe and InSe had the right sign and were 33% too small, but are too few for a test. No shift at a vacancy or a hydride was checked."], "members": [{"member": "cell 1, site 112, In 12 (3 O)", "note": "Its form is shallow in r²SCAN, and may ionise in a larger cell. Its form is of a sort that in HSE06 is almost never as stable as charge +1, except in Ga-rich films with no In.", "r²SCAN": -0.98, "LAK": -0.98, "HSE06": -1.07}, {"member": "cell 1, site 124, In 21 (4 O)", "note": "Its form is of a sort that in HSE06 is almost never as stable as charge +1, except in Ga-rich films with no In.", "r²SCAN": -0.31, "LAK": -0.33, "HSE06": -0.32}, {"member": "cell 1, site 124, In 25 (4 O)", "note": "Its form is of a sort that in HSE06 is almost never as stable as charge +1, except in Ga-rich films with no In.", "r²SCAN": -0.28, "LAK": -0.28, "HSE06": -0.3}, {"member": "cell 1, site 95, In 11 (3 O)", "note": "Its form is shallow in r²SCAN, and may ionise in a larger cell. Its form lies over another that a wider search found at its site. Its form is of a sort that in HSE06 is almost never as stable as charge +1, except in Ga-rich films with no In.", "r²SCAN": -0.6, "LAK": -0.66, "HSE06": -0.65}, {"member": "cell 1, site 95, In 26 (4 O)", "note": "Its form is shallow in r²SCAN, and may ionise in a larger cell. Its form lies over another that a wider search found at its site. Its form is of a sort that in HSE06 is almost never as stable as charge +1, except in Ga-rich films with no In.", "r²SCAN": -0.4, "LAK": -0.43, "HSE06": -0.44}, {"member": "cell 2, site 106, In 13 (4 O)", "note": "Its form is shallow in r²SCAN, and may ionise in a larger cell. Its form is of a sort that in HSE06 is almost never as stable as charge +1, except in Ga-rich films with no In.", "r²SCAN": -0.22, "LAK": -0.2, "HSE06": -0.27}, {"member": "cell 2, site 106, In 29 (5 O)", "note": "Its form is shallow in r²SCAN, and may ionise in a larger cell. Its form is of a sort that in HSE06 is almost never as stable as charge +1, except in Ga-rich films with no In.", "r²SCAN": -0.35, "LAK": -0.36, "HSE06": -0.41}, {"member": "cell 2, site 159, In 30 (4 O)", "note": "Its form is shallow in r²SCAN, and may ionise in a larger cell. Its form lies over another that a wider search found at its site. Its form is of a sort that in HSE06 is almost never as stable as charge +1, except in Ga-rich films with no In.", "r²SCAN": -0.78, "LAK": -0.84, "HSE06": -0.86}, {"member": "cell 2, site 159, from a later search, In 30 (4 O)", "note": "Its form is shallow in r²SCAN, and may ionise in a larger cell. Its form is of a sort that in HSE06 is almost never as stable as charge +1, except in Ga-rich films with no In.", "r²SCAN": -0.66, "LAK": -0.64, "HSE06": -0.76}, {"member": "cell 2, site 160, In 31 (4 O)", "note": "Its form is shallow in r²SCAN, and may ionise in a larger cell. Its form is of a sort that in HSE06 is almost never as stable as charge +1, except in Ga-rich films with no In.", "r²SCAN": -0.48, "LAK": -0.48, "HSE06": -0.55}, {"member": "cell 3, site 118, In 22 (4 O)", "note": "Its form is shallow in r²SCAN, and may ionise in a larger cell. Its form lies over another that a wider search found at its site. Its form is of a sort that in HSE06 is almost never as stable as charge +1, except in Ga-rich films with no In.", "r²SCAN": -0.11, "LAK": -0.12, "HSE06": -0.13}, {"member": "cell 3, site 118, from a later search, In 22 (4 O)", "note": "Its form is shallow in r²SCAN, and may ionise in a larger cell. Its form leaves a lasting rearrangement of the film. Its form is of a sort that in HSE06 is almost never as stable as charge +1, except in Ga-rich films with no In.", "r²SCAN": -0.53, "LAK": -0.57, "HSE06": -0.63}, {"member": "cell 3, site 136, In 10 (4 O)", "note": "Its form is shallow in r²SCAN, and may ionise in a larger cell. Its form leaves a lasting rearrangement of the film. Its form lies over another that a wider search found at its site. Its form is of a sort that in HSE06 is almost never as stable as charge +1, except in Ga-rich films with no In.", "r²SCAN": -0.52, "LAK": -0.58, "HSE06": -0.61}, {"member": "cell 3, site 136, from a later search, In 10 (4 O)", "note": "Its form lies over another that a wider search found at its site. Its form is of a sort that in HSE06 is almost never as stable as charge +1, except in Ga-rich films with no In.", "r²SCAN": -0.17, "LAK": -0.21, "HSE06": -0.19}, {"member": "cell 3, site 71, In 30 (4 O)", "note": "Its form lies over another that a wider search found at its site. Its form is of a sort that in HSE06 is almost never as stable as charge +1, except in Ga-rich films with no In.", "r²SCAN": -0.21, "LAK": -0.23, "HSE06": -0.25}, {"member": "cell 4, site 114, from a later search, In 5 (3 O)", "note": "Its form is shallow in r²SCAN, and may ionise in a larger cell. Its form is of a sort that in HSE06 is almost never as stable as charge +1, except in Ga-rich films with no In.", "r²SCAN": -0.43, "LAK": -0.44, "HSE06": -0.48}, {"member": "cell 4, site 160, In 7 (4 O and 1 H)", "note": "Its form lies over another that a wider search found at its site. Its form is of a sort that in HSE06 is almost never as stable as charge +1, except in Ga-rich films with no In.", "r²SCAN": -0.2, "LAK": -0.22, "HSE06": -0.24}, {"member": "cell 5, site 126, In 30 (3 O)", "note": "Its form is shallow in r²SCAN, and may ionise in a larger cell. Its form lies over another that a wider search found at its site. Its form is of a sort that in HSE06 is almost never as stable as charge +1, except in Ga-rich films with no In.", "r²SCAN": -0.35, "LAK": -0.37, "HSE06": -0.38}, {"member": "cell 5, site 99, In 34 (4 O)", "note": "Its form is shallow in r²SCAN, and may ionise in a larger cell. Its form leaves a lasting rearrangement of the film. Its form is of a sort that in HSE06 is almost never as stable as charge +1, except in Ga-rich films with no In.", "r²SCAN": -0.66, "LAK": -0.7, "HSE06": -0.76}, {"member": "cell 6, site 152, In 34 (4 O)", "note": "Its form is shallow in r²SCAN, and may ionise in a larger cell. Its form is of a sort that in HSE06 is almost never as stable as charge +1, except in Ga-rich films with no In.", "r²SCAN": -0.69, "LAK": -0.71, "HSE06": -0.8}, {"member": "cell 6, site 71, In 27 (4 O)", "note": "Its form lies over another that a wider search found at its site. Its form is of a sort that in HSE06 is almost never as stable as charge +1, except in Ga-rich films with no In.", "r²SCAN": -0.23, "LAK": -0.25, "HSE06": -0.26}, {"member": "cell 6, site 71, In 28 (4 O)", "note": "Its form lies over another that a wider search found at its site. Its form is of a sort that in HSE06 is almost never as stable as charge +1, except in Ga-rich films with no In.", "r²SCAN": -0.26, "LAK": -0.29, "HSE06": -0.29}, {"member": "cell 6, site 71, from a later search, In 27 (4 O)", "note": "Its form is shallow in r²SCAN, and may ionise in a larger cell. Its form is of a sort that in HSE06 is almost never as stable as charge +1, except in Ga-rich films with no In.", "r²SCAN": -0.57, "LAK": -0.62, "HSE06": -0.66}, {"member": "cell 6, site 84, In 36 (4 O)", "note": "Its form is shallow in r²SCAN, and may ionise in a larger cell. Its form lies over another that a wider search found at its site. Its form is of a sort that in HSE06 is almost never as stable as charge +1, except in Ga-rich films with no In.", "r²SCAN": -0.16, "LAK": -0.12, "HSE06": -0.19}, {"member": "cell 6, site 84, from a later search, In 22 (5 O)", "note": "Its form is shallow in r²SCAN, and may ionise in a larger cell. Its form is of a sort that in HSE06 is almost never as stable as charge +1, except in Ga-rich films with no In.", "r²SCAN": -0.24, "LAK": -0.23, "HSE06": -0.27}, {"member": "cell 6, site 84, from a later search, In 36 (4 O)", "note": "Its form is shallow in r²SCAN, and may ionise in a larger cell. Its form is of a sort that in HSE06 is almost never as stable as charge +1, except in Ga-rich films with no In.", "r²SCAN": -0.21, "LAK": -0.17, "HSE06": -0.23}, {"member": "cell 7, site 113, In 37 (4 O)", "note": "Its form lies over another that a wider search found at its site. Its form is of a sort that in HSE06 is almost never as stable as charge +1, except in Ga-rich films with no In.", "r²SCAN": -0.13, "LAK": -0.13, "HSE06": -0.18}, {"member": "cell 7, site 113, from a later search, In 36 (3 O and 1 H)", "note": "Its form leaves a lasting rearrangement of the film. Its form is of a sort that in HSE06 is almost never as stable as charge +1, except in Ga-rich films with no In.", "r²SCAN": -0.07, "LAK": -0.1, "HSE06": -0.1}, {"member": "cell 7, site 151, In 11 (3 O)", "note": "Its form is shallow in r²SCAN, and may ionise in a larger cell. Its form lies over another that a wider search found at its site. Its form is of a sort that in HSE06 is almost never as stable as charge +1, except in Ga-rich films with no In.", "r²SCAN": -0.86, "LAK": -0.93, "HSE06": -0.92}, {"member": "cell 7, site 151, In 26 (5 O)", "note": "Its form is shallow in r²SCAN, and may ionise in a larger cell. Its form lies over another that a wider search found at its site. Its form is of a sort that in HSE06 is almost never as stable as charge +1, except in Ga-rich films with no In.", "r²SCAN": -0.39, "LAK": -0.44, "HSE06": -0.47}, {"member": "cell 7, site 151, from a later search, In 5 (3 O)", "note": "Its form is shallow in r²SCAN, and may ionise in a larger cell. Its form lies over another that a wider search found at its site. Its form is of a sort that in HSE06 is almost never as stable as charge +1, except in Ga-rich films with no In.", "r²SCAN": -0.62, "LAK": -0.61, "HSE06": -0.69}, {"member": "cell 8, site 108, In 22 (3 O)", "note": "Its form is shallow in r²SCAN, and may ionise in a larger cell. Its form lies over another that a wider search found at its site. Its form is of a sort that in HSE06 is almost never as stable as charge +1, except in Ga-rich films with no In.", "r²SCAN": -0.49, "LAK": -0.52, "HSE06": -0.64}, {"member": "cell 8, site 108, from a later search, In 22 (4 O)", "note": "Its form is shallow in r²SCAN, and may ionise in a larger cell. Its form is of a sort that in HSE06 is almost never as stable as charge +1, except in Ga-rich films with no In.", "r²SCAN": -0.61, "LAK": -0.63, "HSE06": -0.72}], "agreement": {"margin": 0.05, "all methods": {"on_each_member's_sign": {"agree": 33, "disagree": 0}, "on_each_pair's_order": {"agree": 432, "disagree": 0, "too_close_to_tell": 96}}, "LAK against r²SCAN": {"on_each_member's_sign": {"agree": 33, "disagree": 0}, "on_each_pair's_order": {"agree": 441, "disagree": 0, "too_close_to_tell": 87}, "mean_difference": -0.0188, "mean_absolute_difference_as_percent_of_the_mean_size": 6.5, "mean_absolute_difference_in_changes_between_members_as_percent_of_their_mean_size": 11.9}, "HSE06 against r²SCAN": {"on_each_member's_sign": {"agree": 33, "disagree": 0}, "on_each_pair's_order": {"agree": 447, "disagree": 0, "too_close_to_tell": 81}, "mean_difference": -0.0591, "mean_absolute_difference_as_percent_of_the_mean_size": 14.2, "mean_absolute_difference_in_changes_between_members_as_percent_of_their_mean_size": 14.5}}}, {"quantity": "the O 1s shift of the most changed O within 4 Å at charge +1, with the hole, in eV", "methods_and_checks": ["Plane-wave PAW DFT in VASP 6.6.1, with the potentials In_d, Ga_d_GW, Zn, O and H, at 450 eV, in a periodic amorphous cell of about 72 metal atoms, made self-consistent at the one k-point (¼, ¼, ¼). Each run begins with a rough one in PBEsol, which in a charged cell gives a BRMIX warning, as it starts from neutral atoms. Every run is a single point at a structure that r²SCAN relaxed in our DFT code, in a cell that a learned potential had quenched. A defect's structure is a minimum from a search about one site. It needn't be the lowest there, nor its charge the stable one. The cell has one defect for about 100 O, and a uniform background cancels any charge. Its O are matched to the perfect film's by the least movement, which also names any vacant site, and a distance from the defect is from the nearest of that site and its H. r²SCAN and LAK are meta-GGAs, and HSE06 is a screened hybrid. A shift is a core electron's binding energy, as XPS sees it, less its element's mean in the perfect cell. An initial-state shift has no hole, and is that of the depth of r²SCAN's 1s level, for the metals too. A shift with the hole comes from the cost in total energy of taking an electron from one atom's O 1s, In 3d, Ga 2p or Zn 2p shell and out of the cell, while the valence electrons relax, without spin, and the atoms and the other core electrons are held. That cost less the 1s level's depth is set against its mean over eight O, or two atoms of that metal, drawn at random from the perfect cell, and the difference is added to the initial-state shift. A defect's cell is aligned with the perfect one on the levels of the half of the atoms that lie furthest from the defect. The atoms described are any hydroxyl's O, the nearest metal to any H on metal and, where electrons are trapped, the nearby metal or pair of metals whose spheres gain most s electrons in r²SCAN. Beside an H, those must also match the metals that hold the electrons in our DFT code. If that leaves no O or no metal, the most changed one is added, which is that within 4 Å whose 1s level the defect moves most, up or down. In, Ga and Zn count as bonded to O within 2.65, 2.35 and 2.5 Å, and to H within 2.45, 2.2 and 2.25, and H to O within 1.3. An initial-state shift can have the wrong sign beside a defect: in our first 450 or so defects, r²SCAN's hole added 0.4 to 1.0 eV at a hydroxyl, and took 0.3 to 1.0 eV from a metal with trapped electrons, 0.2 ± 0.1 from a hydride's metal and 0.1 ± 0.2 from an O beside a vacancy. Beside a charged defect that was alone, with no free carriers, the shifts would be roughly 0.2 eV higher for each positive charge and lower for each negative one, which can be 100% of them, and that isn't added. The few drawn atoms leave the zero of the shifts with a hole unsure by about 0.04 eV, or 8% of a shift of 0.5 eV. In five defects' cells, a cutoff of 600 eV or four k-points moved r²SCAN's shifts by at most 0.01 eV, or 2% of their mean size. Between gases, such shifts were within about 5% of those of PySCF with all electrons, though each metal had only two or three gases. No larger cell was tried, and no second code has repeated a film. Against hydroxyls' measured O 1s shifts in eight crystalline hydroxides and oxyhydroxides, r²SCAN's were 14% (0.16 eV) off on average, mostly too small, which passes our bar of 25%. LAK's and HSE06's were 12% off. In amorphous InGaZnO₄, ZnGa₂O₄ and ZnAl₂O₄, seven separations of O 1s from a metal's line, less the same in that metal's own oxide, were 92% (0.23 eV) off in r²SCAN, which misses that bar, though the sources themselves scatter by 0.1 to 0.3 eV. The shifts of metal–metal bonds in GaSe and InSe had the right sign and were 33% too small, but are too few for a test. No shift at a vacancy or a hydride was checked."], "members": [{"member": "cell 1, site 112, O 129 (In3Ga)", "r²SCAN": 0.81, "LAK": 0.81, "HSE06": 0.87}, {"member": "cell 1, site 124, O 151 (In3Zn)", "r²SCAN": 0.41, "LAK": 0.38, "HSE06": 0.44}, {"member": "cell 1, site 95, O 116 (In2Zn2)", "note": "Its form leaves a lasting rearrangement of the film.", "r²SCAN": 0.0, "LAK": -0.01, "HSE06": -0.01}, {"member": "cell 2, site 106, O 83 (In3)", "r²SCAN": -0.34, "LAK": -0.34, "HSE06": -0.36}, {"member": "cell 2, site 159, O 96 (InGaZn2)", "r²SCAN": 1.09, "LAK": 1.08, "HSE06": 1.1}, {"member": "cell 2, site 160, O 113 (In3)", "r²SCAN": -0.16, "LAK": -0.16, "HSE06": -0.14}, {"member": "cell 3, site 118, O 121 (InZn3)", "r²SCAN": 0.18, "LAK": 0.12, "HSE06": 0.14}, {"member": "cell 3, site 136, O 124 (InGa2)", "r²SCAN": -0.03, "LAK": -0.04, "HSE06": -0.03}, {"member": "cell 3, site 71, O 108 (In2GaZn)", "r²SCAN": 0.11, "LAK": 0.13, "HSE06": 0.08}, {"member": "cell 4, site 114, O 81 (In2Zn2)", "note": "Its form leaves a lasting rearrangement of the film.", "r²SCAN": 0.24, "LAK": 0.19, "HSE06": 0.25}, {"member": "cell 4, site 144, O 92 (In2Zn2)", "r²SCAN": 0.09, "LAK": 0.06, "HSE06": 0.09}, {"member": "cell 4, site 160, O 106 (In4)", "r²SCAN": -0.24, "LAK": -0.26, "HSE06": -0.23}, {"member": "cell 5, site 107, O 126 (In2Zn2)", "r²SCAN": 0.49, "LAK": 0.48, "HSE06": 0.51}, {"member": "cell 5, site 126, O 150 (In3Ga)", "note": "Its form leaves a lasting rearrangement of the film.", "r²SCAN": 0.46, "LAK": 0.46, "HSE06": 0.48}, {"member": "cell 5, site 99, O 120 (In3Zn)", "r²SCAN": -0.05, "LAK": -0.05, "HSE06": -0.04}, {"member": "cell 6, site 152, O 92 (InZn2)", "r²SCAN": -0.28, "LAK": -0.29, "HSE06": -0.32}, {"member": "cell 6, site 71, O 133 (In2Zn)", "r²SCAN": -0.1, "LAK": -0.12, "HSE06": -0.12}, {"member": "cell 6, site 84, O 97 (In3Ga)", "r²SCAN": 0.83, "LAK": 0.86, "HSE06": 0.88}, {"member": "cell 7, site 113, O 135 (In3Ga)", "r²SCAN": 0.22, "LAK": 0.22, "HSE06": 0.25}, {"member": "cell 7, site 115, O 95 (In3)", "note": "Its form leaves a lasting rearrangement of the film.", "r²SCAN": -0.67, "LAK": -0.67, "HSE06": -0.67}, {"member": "cell 7, site 151, O 150 (In2Ga)", "r²SCAN": 0.37, "LAK": 0.38, "HSE06": 0.38}, {"member": "cell 8, site 108, O 114 (In2Zn2)", "r²SCAN": -0.65, "LAK": -0.71, "HSE06": -0.69}, {"member": "cell 8, site 110, O 76 (In2GaZn)", "r²SCAN": 0.66, "LAK": 0.68, "HSE06": 0.68}, {"member": "cell 8, site 148, O 166 (InGaZn)", "r²SCAN": -0.32, "LAK": -0.33, "HSE06": -0.35}], "agreement": {"margin": 0.05, "all methods": {"on_each_member's_sign": {"agree": 21, "disagree": 0, "too_close_to_tell": 3}, "on_each_pair's_order": {"agree": 257, "disagree": 0, "too_close_to_tell": 19}}, "LAK against r²SCAN": {"on_each_member's_sign": {"agree": 21, "disagree": 0, "too_close_to_tell": 3}, "on_each_pair's_order": {"agree": 258, "disagree": 0, "too_close_to_tell": 18}, "mean_difference": -0.0104, "mean_absolute_difference_as_percent_of_the_mean_size": 4.7, "mean_absolute_difference_in_changes_between_members_as_percent_of_their_mean_size": 4.8}, "HSE06 against r²SCAN": {"on_each_member's_sign": {"agree": 21, "disagree": 0, "too_close_to_tell": 3}, "on_each_pair's_order": {"agree": 258, "disagree": 0, "too_close_to_tell": 18}, "mean_difference": 0.00292, "mean_absolute_difference_as_percent_of_the_mean_size": 6.0, "mean_absolute_difference_in_changes_between_members_as_percent_of_their_mean_size": 6.0}}}, {"quantity": "the O 1s shift of the most changed O within 4 Å at charge −1 (with two electrons trapped on metals), with the hole, in eV", "methods_and_checks": ["Plane-wave PAW DFT in VASP 6.6.1, with the potentials In_d, Ga_d_GW, Zn, O and H, at 450 eV, in a periodic amorphous cell of about 72 metal atoms, made self-consistent at the one k-point (¼, ¼, ¼). Each run begins with a rough one in PBEsol, which in a charged cell gives a BRMIX warning, as it starts from neutral atoms. Every run is a single point at a structure that r²SCAN relaxed in our DFT code, in a cell that a learned potential had quenched. A defect's structure is a minimum from a search about one site. It needn't be the lowest there, nor its charge the stable one. The cell has one defect for about 100 O, and a uniform background cancels any charge. Its O are matched to the perfect film's by the least movement, which also names any vacant site, and a distance from the defect is from the nearest of that site and its H. r²SCAN and LAK are meta-GGAs, and HSE06 is a screened hybrid. A shift is a core electron's binding energy, as XPS sees it, less its element's mean in the perfect cell. An initial-state shift has no hole, and is that of the depth of r²SCAN's 1s level, for the metals too. A shift with the hole comes from the cost in total energy of taking an electron from one atom's O 1s, In 3d, Ga 2p or Zn 2p shell and out of the cell, while the valence electrons relax, without spin, and the atoms and the other core electrons are held. That cost less the 1s level's depth is set against its mean over eight O, or two atoms of that metal, drawn at random from the perfect cell, and the difference is added to the initial-state shift. A defect's cell is aligned with the perfect one on the levels of the half of the atoms that lie furthest from the defect. The atoms described are any hydroxyl's O, the nearest metal to any H on metal and, where electrons are trapped, the nearby metal or pair of metals whose spheres gain most s electrons in r²SCAN. Beside an H, those must also match the metals that hold the electrons in our DFT code. If that leaves no O or no metal, the most changed one is added, which is that within 4 Å whose 1s level the defect moves most, up or down. In, Ga and Zn count as bonded to O within 2.65, 2.35 and 2.5 Å, and to H within 2.45, 2.2 and 2.25, and H to O within 1.3. An initial-state shift can have the wrong sign beside a defect: in our first 450 or so defects, r²SCAN's hole added 0.4 to 1.0 eV at a hydroxyl, and took 0.3 to 1.0 eV from a metal with trapped electrons, 0.2 ± 0.1 from a hydride's metal and 0.1 ± 0.2 from an O beside a vacancy. Beside a charged defect that was alone, with no free carriers, the shifts would be roughly 0.2 eV higher for each positive charge and lower for each negative one, which can be 100% of them, and that isn't added. The few drawn atoms leave the zero of the shifts with a hole unsure by about 0.04 eV, or 8% of a shift of 0.5 eV. In five defects' cells, a cutoff of 600 eV or four k-points moved r²SCAN's shifts by at most 0.01 eV, or 2% of their mean size. Between gases, such shifts were within about 5% of those of PySCF with all electrons, though each metal had only two or three gases. No larger cell was tried, and no second code has repeated a film. Against hydroxyls' measured O 1s shifts in eight crystalline hydroxides and oxyhydroxides, r²SCAN's were 14% (0.16 eV) off on average, mostly too small, which passes our bar of 25%. LAK's and HSE06's were 12% off. In amorphous InGaZnO₄, ZnGa₂O₄ and ZnAl₂O₄, seven separations of O 1s from a metal's line, less the same in that metal's own oxide, were 92% (0.23 eV) off in r²SCAN, which misses that bar, though the sources themselves scatter by 0.1 to 0.3 eV. The shifts of metal–metal bonds in GaSe and InSe had the right sign and were 33% too small, but are too few for a test. No shift at a vacancy or a hydride was checked."], "members": [{"member": "cell 1, site 112, O 129 (InGa2)", "note": "Its form is shallow in r²SCAN, and may ionise in a larger cell. Its form is of a sort that in HSE06 is almost never as stable as charge +1, except in Ga-rich films with no In.", "r²SCAN": -0.25, "LAK": -0.28, "HSE06": -0.31}, {"member": "cell 1, site 124, O 146 (InGaZn2)", "note": "Its form is of a sort that in HSE06 is almost never as stable as charge +1, except in Ga-rich films with no In.", "r²SCAN": -0.49, "LAK": -0.56, "HSE06": -0.55}, {"member": "cell 1, site 95, O 80 (In3)", "note": "Its form is shallow in r²SCAN, and may ionise in a larger cell. Its form lies over another that a wider search found at its site. Its form is of a sort that in HSE06 is almost never as stable as charge +1, except in Ga-rich films with no In.", "r²SCAN": -0.23, "LAK": -0.24, "HSE06": -0.22}, {"member": "cell 2, site 106, O 154 (InGa2)", "note": "Its form is shallow in r²SCAN, and may ionise in a larger cell. Its form is of a sort that in HSE06 is almost never as stable as charge +1, except in Ga-rich films with no In.", "r²SCAN": -0.12, "LAK": -0.12, "HSE06": -0.15}, {"member": "cell 2, site 159, O 166 (InZn2)", "note": "Its form is shallow in r²SCAN, and may ionise in a larger cell. Its form lies over another that a wider search found at its site. Its form is of a sort that in HSE06 is almost never as stable as charge +1, except in Ga-rich films with no In.", "r²SCAN": -1.32, "LAK": -1.41, "HSE06": -1.44}, {"member": "cell 2, site 159, from a later search, O 90 (In4)", "note": "Its form is shallow in r²SCAN, and may ionise in a larger cell. Its form is of a sort that in HSE06 is almost never as stable as charge +1, except in Ga-rich films with no In.", "r²SCAN": -0.22, "LAK": -0.23, "HSE06": -0.25}, {"member": "cell 2, site 160, O 112 (In2GaZn)", "note": "Its form is shallow in r²SCAN, and may ionise in a larger cell. Its form is of a sort that in HSE06 is almost never as stable as charge +1, except in Ga-rich films with no In.", "r²SCAN": -0.1, "LAK": -0.16, "HSE06": -0.14}, {"member": "cell 3, site 118, O 87 (In3Ga)", "note": "Its form is shallow in r²SCAN, and may ionise in a larger cell. Its form lies over another that a wider search found at its site. Its form is of a sort that in HSE06 is almost never as stable as charge +1, except in Ga-rich films with no In.", "r²SCAN": 0.32, "LAK": 0.33, "HSE06": 0.32}, {"member": "cell 3, site 118, from a later search, O 121 (InZn3)", "note": "Its form is shallow in r²SCAN, and may ionise in a larger cell. Its form leaves a lasting rearrangement of the film. Its form is of a sort that in HSE06 is almost never as stable as charge +1, except in Ga-rich films with no In.", "r²SCAN": 0.43, "LAK": 0.39, "HSE06": 0.39}, {"member": "cell 3, site 136, O 140 (In3)", "note": "Its form is shallow in r²SCAN, and may ionise in a larger cell. Its form leaves a lasting rearrangement of the film. Its form lies over another that a wider search found at its site. Its form is of a sort that in HSE06 is almost never as stable as charge +1, except in Ga-rich films with no In.", "r²SCAN": -1.09, "LAK": -1.16, "HSE06": -1.15}, {"member": "cell 3, site 136, from a later search, O 124 (InGaZn)", "note": "Its form lies over another that a wider search found at its site. Its form is of a sort that in HSE06 is almost never as stable as charge +1, except in Ga-rich films with no In.", "r²SCAN": -0.11, "LAK": -0.09, "HSE06": -0.14}, {"member": "cell 3, site 71, O 137 (In3)", "note": "Its form lies over another that a wider search found at its site. Its form is of a sort that in HSE06 is almost never as stable as charge +1, except in Ga-rich films with no In.", "r²SCAN": -0.62, "LAK": -0.63, "HSE06": -0.63}, {"member": "cell 4, site 114, O 138 (Zn3)", "note": "Its form is shallow in r²SCAN, and may ionise in a larger cell. Its form lies over another that a wider search found at its site. Its form is of a sort that in HSE06 is almost never as stable as charge +1, except in Ga-rich films with no In.", "r²SCAN": -0.53, "LAK": -0.6, "HSE06": -0.62}, {"member": "cell 4, site 114, from a later search, O 95 (In3Zn)", "note": "Its form is shallow in r²SCAN, and may ionise in a larger cell. Its form is of a sort that in HSE06 is almost never as stable as charge +1, except in Ga-rich films with no In.", "r²SCAN": -0.64, "LAK": -0.66, "HSE06": -0.65}, {"member": "cell 4, site 144, O 103 (In2Ga)", "note": "Its form is shallow in r²SCAN, and may ionise in a larger cell. Its form lies over another that a wider search found at its site. Its form is of a sort that in HSE06 is almost never as stable as charge +1, except in Ga-rich films with no In.", "r²SCAN": -0.3, "LAK": -0.33, "HSE06": -0.29}, {"member": "cell 4, site 160, O 165 (In3Zn)", "note": "Its form lies over another that a wider search found at its site. Its form is of a sort that in HSE06 is almost never as stable as charge +1, except in Ga-rich films with no In.", "r²SCAN": -0.34, "LAK": -0.33, "HSE06": -0.35}, {"member": "cell 5, site 126, O 110 (In2Zn)", "note": "Its form is shallow in r²SCAN, and may ionise in a larger cell. Its form lies over another that a wider search found at its site. Its form is of a sort that in HSE06 is almost never as stable as charge +1, except in Ga-rich films with no In.", "r²SCAN": -0.75, "LAK": -0.76, "HSE06": -0.82}, {"member": "cell 5, site 99, O 120 (In3Zn)", "note": "Its form is shallow in r²SCAN, and may ionise in a larger cell. Its form leaves a lasting rearrangement of the film. Its form is of a sort that in HSE06 is almost never as stable as charge +1, except in Ga-rich films with no In.", "r²SCAN": -0.31, "LAK": -0.34, "HSE06": -0.35}, {"member": "cell 6, site 152, O 150 (In3Zn)", "note": "Its form is shallow in r²SCAN, and may ionise in a larger cell. Its form is of a sort that in HSE06 is almost never as stable as charge +1, except in Ga-rich films with no In.", "r²SCAN": -0.38, "LAK": -0.4, "HSE06": -0.46}, {"member": "cell 6, site 71, O 120 (In2Zn)", "note": "Its form lies over another that a wider search found at its site. Its form is of a sort that in HSE06 is almost never as stable as charge +1, except in Ga-rich films with no In.", "r²SCAN": -1.49, "LAK": -1.53, "HSE06": -1.56}, {"member": "cell 6, site 71, from a later search, O 112 (Ga2)", "note": "Its form is shallow in r²SCAN, and may ionise in a larger cell. Its form is of a sort that in HSE06 is almost never as stable as charge +1, except in Ga-rich films with no In.", "r²SCAN": -0.89, "LAK": -0.91, "HSE06": -0.95}, {"member": "cell 6, site 84, O 105 (In4)", "note": "Its form is shallow in r²SCAN, and may ionise in a larger cell. Its form lies over another that a wider search found at its site. Its form is of a sort that in HSE06 is almost never as stable as charge +1, except in Ga-rich films with no In.", "r²SCAN": -1.1, "LAK": -1.12, "HSE06": -1.15}, {"member": "cell 6, site 84, from a later search, O 131 (In3Ga)", "note": "Its form is shallow in r²SCAN, and may ionise in a larger cell. Its form is of a sort that in HSE06 is almost never as stable as charge +1, except in Ga-rich films with no In.", "r²SCAN": -0.22, "LAK": -0.24, "HSE06": -0.23}, {"member": "cell 7, site 113, O 87 (In2Ga)", "note": "Its form lies over another that a wider search found at its site. Its form is of a sort that in HSE06 is almost never as stable as charge +1, except in Ga-rich films with no In.", "r²SCAN": 0.39, "LAK": 0.38, "HSE06": 0.43}, {"member": "cell 7, site 113, from a later search, O 87 (In3Ga)", "note": "Its form leaves a lasting rearrangement of the film. Its form is of a sort that in HSE06 is almost never as stable as charge +1, except in Ga-rich films with no In.", "r²SCAN": 0.58, "LAK": 0.58, "HSE06": 0.61}, {"member": "cell 7, site 115, O 77 (In3Zn)", "note": "Its form is shallow in r²SCAN, and may ionise in a larger cell. Its form lies over another that a wider search found at its site. Its form is of a sort that in HSE06 is almost never as stable as charge +1, except in Ga-rich films with no In. Its form relaxes to another structure in HSE06.", "r²SCAN": -0.28, "LAK": -0.31, "HSE06": -0.3}, {"member": "cell 7, site 151, O 106 (In4)", "note": "Its form is shallow in r²SCAN, and may ionise in a larger cell. Its form lies over another that a wider search found at its site. Its form is of a sort that in HSE06 is almost never as stable as charge +1, except in Ga-rich films with no In.", "r²SCAN": -0.57, "LAK": -0.61, "HSE06": -0.59}, {"member": "cell 7, site 151, from a later search, O 80 (In2Zn)", "note": "Its form is shallow in r²SCAN, and may ionise in a larger cell. Its form lies over another that a wider search found at its site. Its form is of a sort that in HSE06 is almost never as stable as charge +1, except in Ga-rich films with no In.", "r²SCAN": -0.96, "LAK": -0.98, "HSE06": -1.02}, {"member": "cell 8, site 108, O 81 (In2Ga)", "note": "Its form is shallow in r²SCAN, and may ionise in a larger cell. Its form lies over another that a wider search found at its site. Its form is of a sort that in HSE06 is almost never as stable as charge +1, except in Ga-rich films with no In.", "r²SCAN": -0.15, "LAK": -0.13, "HSE06": -0.14}, {"member": "cell 8, site 108, from a later search, O 85 (In3)", "note": "Its form is shallow in r²SCAN, and may ionise in a larger cell. Its form is of a sort that in HSE06 is almost never as stable as charge +1, except in Ga-rich films with no In.", "r²SCAN": -0.57, "LAK": -0.57, "HSE06": -0.57}], "agreement": {"margin": 0.05, "all methods": {"on_each_member's_sign": {"agree": 30, "disagree": 0}, "on_each_pair's_order": {"agree": 394, "disagree": 0, "too_close_to_tell": 41}}, "LAK against r²SCAN": {"on_each_member's_sign": {"agree": 30, "disagree": 0}, "on_each_pair's_order": {"agree": 398, "disagree": 0, "too_close_to_tell": 37}, "mean_difference": -0.0237, "mean_absolute_difference_as_percent_of_the_mean_size": 5.3, "mean_absolute_difference_in_changes_between_members_as_percent_of_their_mean_size": 5.5}, "HSE06 against r²SCAN": {"on_each_member's_sign": {"agree": 30, "disagree": 0}, "on_each_pair's_order": {"agree": 396, "disagree": 0, "too_close_to_tell": 39}, "mean_difference": -0.0323, "mean_absolute_difference_as_percent_of_the_mean_size": 7.4, "mean_absolute_difference_in_changes_between_members_as_percent_of_their_mean_size": 7.6}}}, {"quantity": "the In 3d shift of the nearest metal to an H on metal at charge +1, with the hole, in eV", "methods_and_checks": ["Plane-wave PAW DFT in VASP 6.6.1, with the potentials In_d, Ga_d_GW, Zn, O and H, at 450 eV, in a periodic amorphous cell of about 72 metal atoms, made self-consistent at the one k-point (¼, ¼, ¼). Each run begins with a rough one in PBEsol, which in a charged cell gives a BRMIX warning, as it starts from neutral atoms. Every run is a single point at a structure that r²SCAN relaxed in our DFT code, in a cell that a learned potential had quenched. A defect's structure is a minimum from a search about one site. It needn't be the lowest there, nor its charge the stable one. The cell has one defect for about 100 O, and a uniform background cancels any charge. Its O are matched to the perfect film's by the least movement, which also names any vacant site, and a distance from the defect is from the nearest of that site and its H. r²SCAN and LAK are meta-GGAs, and HSE06 is a screened hybrid. A shift is a core electron's binding energy, as XPS sees it, less its element's mean in the perfect cell. An initial-state shift has no hole, and is that of the depth of r²SCAN's 1s level, for the metals too. A shift with the hole comes from the cost in total energy of taking an electron from one atom's O 1s, In 3d, Ga 2p or Zn 2p shell and out of the cell, while the valence electrons relax, without spin, and the atoms and the other core electrons are held. That cost less the 1s level's depth is set against its mean over eight O, or two atoms of that metal, drawn at random from the perfect cell, and the difference is added to the initial-state shift. A defect's cell is aligned with the perfect one on the levels of the half of the atoms that lie furthest from the defect. The atoms described are any hydroxyl's O, the nearest metal to any H on metal and, where electrons are trapped, the nearby metal or pair of metals whose spheres gain most s electrons in r²SCAN. Beside an H, those must also match the metals that hold the electrons in our DFT code. If that leaves no O or no metal, the most changed one is added, which is that within 4 Å whose 1s level the defect moves most, up or down. In, Ga and Zn count as bonded to O within 2.65, 2.35 and 2.5 Å, and to H within 2.45, 2.2 and 2.25, and H to O within 1.3. An initial-state shift can have the wrong sign beside a defect: in our first 450 or so defects, r²SCAN's hole added 0.4 to 1.0 eV at a hydroxyl, and took 0.3 to 1.0 eV from a metal with trapped electrons, 0.2 ± 0.1 from a hydride's metal and 0.1 ± 0.2 from an O beside a vacancy. Beside a charged defect that was alone, with no free carriers, the shifts would be roughly 0.2 eV higher for each positive charge and lower for each negative one, which can be 100% of them, and that isn't added. The few drawn atoms leave the zero of the shifts with a hole unsure by about 0.04 eV, or 8% of a shift of 0.5 eV. In five defects' cells, a cutoff of 600 eV or four k-points moved r²SCAN's shifts by at most 0.01 eV, or 2% of their mean size. Between gases, such shifts were within about 5% of those of PySCF with all electrons, though each metal had only two or three gases. No larger cell was tried, and no second code has repeated a film. Against hydroxyls' measured O 1s shifts in eight crystalline hydroxides and oxyhydroxides, r²SCAN's were 14% (0.16 eV) off on average, mostly too small, which passes our bar of 25%. LAK's and HSE06's were 12% off. In amorphous InGaZnO₄, ZnGa₂O₄ and ZnAl₂O₄, seven separations of O 1s from a metal's line, less the same in that metal's own oxide, were 92% (0.23 eV) off in r²SCAN, which misses that bar, though the sources themselves scatter by 0.1 to 0.3 eV. The shifts of metal–metal bonds in GaSe and InSe had the right sign and were 33% too small, but are too few for a test. No shift at a vacancy or a hydride was checked."], "members": [{"member": "cell 1, site 124, In 21 (4 O and 1 H)", "r²SCAN": 0.23, "LAK": 0.22, "HSE06": 0.26}, {"member": "cell 1, site 95, In 3 (5 O and 1 H)", "note": "Its form leaves a lasting rearrangement of the film.", "r²SCAN": 0.12, "LAK": 0.14, "HSE06": 0.12}, {"member": "cell 2, site 106, In 29 (5 O and 1 H)", "r²SCAN": 0.07, "LAK": 0.09, "HSE06": 0.06}, {"member": "cell 2, site 160, In 31 (4 O and 1 H)", "r²SCAN": 0.29, "LAK": 0.27, "HSE06": 0.3}, {"member": "cell 4, site 114, In 5 (4 O and 1 H)", "note": "Its form leaves a lasting rearrangement of the film.", "r²SCAN": -0.16, "LAK": -0.21, "HSE06": -0.17}, {"member": "cell 5, site 107, In 31 (5 O and 1 H)", "r²SCAN": 0.08, "LAK": 0.09, "HSE06": 0.08}, {"member": "cell 5, site 126, In 37 (5 O and 1 H)", "note": "Its form leaves a lasting rearrangement of the film.", "r²SCAN": -0.04, "LAK": -0.04, "HSE06": -0.05}, {"member": "cell 5, site 99, In 34 (4 O and 1 H)", "r²SCAN": 0.14, "LAK": 0.12, "HSE06": 0.16}, {"member": "cell 6, site 84, In 36 (4 O and 1 H)", "r²SCAN": 0.52, "LAK": 0.54, "HSE06": 0.56}, {"member": "cell 7, site 151, In 5 (4 O and 1 H)", "r²SCAN": 0.17, "LAK": 0.15, "HSE06": 0.18}], "agreement": {"margin": 0.05, "all methods": {"on_each_member's_sign": {"agree": 9, "disagree": 0, "too_close_to_tell": 1}, "on_each_pair's_order": {"agree": 36, "disagree": 0, "too_close_to_tell": 9}}, "LAK against r²SCAN": {"on_each_member's_sign": {"agree": 9, "disagree": 0, "too_close_to_tell": 1}, "on_each_pair's_order": {"agree": 36, "disagree": 0, "too_close_to_tell": 9}, "mean_difference": -0.005, "mean_absolute_difference_as_percent_of_the_mean_size": 10.4, "mean_absolute_difference_in_changes_between_members_as_percent_of_their_mean_size": 12.7}, "HSE06 against r²SCAN": {"on_each_member's_sign": {"agree": 9, "disagree": 0, "too_close_to_tell": 1}, "on_each_pair's_order": {"agree": 38, "disagree": 0, "too_close_to_tell": 7}, "mean_difference": 0.008, "mean_absolute_difference_as_percent_of_the_mean_size": 7.7, "mean_absolute_difference_in_changes_between_members_as_percent_of_their_mean_size": 9.7}}}, {"quantity": "the Zn 2p shift of the nearest metal to an H on metal at charge −1 (with two electrons trapped on metals), with the hole, in eV", "methods_and_checks": ["Plane-wave PAW DFT in VASP 6.6.1, with the potentials In_d, Ga_d_GW, Zn, O and H, at 450 eV, in a periodic amorphous cell of about 72 metal atoms, made self-consistent at the one k-point (¼, ¼, ¼). Each run begins with a rough one in PBEsol, which in a charged cell gives a BRMIX warning, as it starts from neutral atoms. Every run is a single point at a structure that r²SCAN relaxed in our DFT code, in a cell that a learned potential had quenched. A defect's structure is a minimum from a search about one site. It needn't be the lowest there, nor its charge the stable one. The cell has one defect for about 100 O, and a uniform background cancels any charge. Its O are matched to the perfect film's by the least movement, which also names any vacant site, and a distance from the defect is from the nearest of that site and its H. r²SCAN and LAK are meta-GGAs, and HSE06 is a screened hybrid. A shift is a core electron's binding energy, as XPS sees it, less its element's mean in the perfect cell. An initial-state shift has no hole, and is that of the depth of r²SCAN's 1s level, for the metals too. A shift with the hole comes from the cost in total energy of taking an electron from one atom's O 1s, In 3d, Ga 2p or Zn 2p shell and out of the cell, while the valence electrons relax, without spin, and the atoms and the other core electrons are held. That cost less the 1s level's depth is set against its mean over eight O, or two atoms of that metal, drawn at random from the perfect cell, and the difference is added to the initial-state shift. A defect's cell is aligned with the perfect one on the levels of the half of the atoms that lie furthest from the defect. The atoms described are any hydroxyl's O, the nearest metal to any H on metal and, where electrons are trapped, the nearby metal or pair of metals whose spheres gain most s electrons in r²SCAN. Beside an H, those must also match the metals that hold the electrons in our DFT code. If that leaves no O or no metal, the most changed one is added, which is that within 4 Å whose 1s level the defect moves most, up or down. In, Ga and Zn count as bonded to O within 2.65, 2.35 and 2.5 Å, and to H within 2.45, 2.2 and 2.25, and H to O within 1.3. An initial-state shift can have the wrong sign beside a defect: in our first 450 or so defects, r²SCAN's hole added 0.4 to 1.0 eV at a hydroxyl, and took 0.3 to 1.0 eV from a metal with trapped electrons, 0.2 ± 0.1 from a hydride's metal and 0.1 ± 0.2 from an O beside a vacancy. Beside a charged defect that was alone, with no free carriers, the shifts would be roughly 0.2 eV higher for each positive charge and lower for each negative one, which can be 100% of them, and that isn't added. The few drawn atoms leave the zero of the shifts with a hole unsure by about 0.04 eV, or 8% of a shift of 0.5 eV. In five defects' cells, a cutoff of 600 eV or four k-points moved r²SCAN's shifts by at most 0.01 eV, or 2% of their mean size. Between gases, such shifts were within about 5% of those of PySCF with all electrons, though each metal had only two or three gases. No larger cell was tried, and no second code has repeated a film. Against hydroxyls' measured O 1s shifts in eight crystalline hydroxides and oxyhydroxides, r²SCAN's were 14% (0.16 eV) off on average, mostly too small, which passes our bar of 25%. LAK's and HSE06's were 12% off. In amorphous InGaZnO₄, ZnGa₂O₄ and ZnAl₂O₄, seven separations of O 1s from a metal's line, less the same in that metal's own oxide, were 92% (0.23 eV) off in r²SCAN, which misses that bar, though the sources themselves scatter by 0.1 to 0.3 eV. The shifts of metal–metal bonds in GaSe and InSe had the right sign and were 33% too small, but are too few for a test. No shift at a vacancy or a hydride was checked."], "members": [{"member": "cell 1, site 124, Zn 59 (3 O and 1 H)", "note": "Its form is of a sort that in HSE06 is almost never as stable as charge +1, except in Ga-rich films with no In.", "r²SCAN": -0.33, "LAK": -0.39, "HSE06": -0.35}, {"member": "cell 1, site 95, Zn 69 (3 O and 1 H)", "note": "Its form is shallow in r²SCAN, and may ionise in a larger cell. Its form lies over another that a wider search found at its site. Its form is of a sort that in HSE06 is almost never as stable as charge +1, except in Ga-rich films with no In.", "r²SCAN": 0.86, "LAK": 0.86, "HSE06": 0.9}, {"member": "cell 2, site 159, Zn 65 (3 O and 1 H)", "note": "Its form is shallow in r²SCAN, and may ionise in a larger cell. Its form lies over another that a wider search found at its site. Its form is of a sort that in HSE06 is almost never as stable as charge +1, except in Ga-rich films with no In.", "r²SCAN": -0.19, "LAK": -0.22, "HSE06": -0.21}, {"member": "cell 2, site 159, from a later search, Zn 65 (3 O and 1 H)", "note": "Its form is shallow in r²SCAN, and may ionise in a larger cell. Its form is of a sort that in HSE06 is almost never as stable as charge +1, except in Ga-rich films with no In.", "r²SCAN": -0.05, "LAK": -0.06, "HSE06": -0.08}, {"member": "cell 3, site 118, Zn 59 (4 O and 1 H)", "note": "Its form is shallow in r²SCAN, and may ionise in a larger cell. Its form lies over another that a wider search found at its site. Its form is of a sort that in HSE06 is almost never as stable as charge +1, except in Ga-rich films with no In.", "r²SCAN": -0.04, "LAK": -0.06, "HSE06": -0.08}, {"member": "cell 3, site 118, from a later search, Zn 59 (4 O and 1 H)", "note": "Its form is shallow in r²SCAN, and may ionise in a larger cell. Its form leaves a lasting rearrangement of the film. Its form is of a sort that in HSE06 is almost never as stable as charge +1, except in Ga-rich films with no In.", "r²SCAN": -0.01, "LAK": -0.04, "HSE06": -0.06}, {"member": "cell 3, site 71, Zn 60 (4 O and 1 H)", "note": "Its form lies over another that a wider search found at its site. Its form is of a sort that in HSE06 is almost never as stable as charge +1, except in Ga-rich films with no In.", "r²SCAN": 0.01, "LAK": 0.0, "HSE06": -0.03}, {"member": "cell 4, site 114, Zn 66 (3 O and 1 H)", "note": "Its form is shallow in r²SCAN, and may ionise in a larger cell. Its form lies over another that a wider search found at its site. Its form is of a sort that in HSE06 is almost never as stable as charge +1, except in Ga-rich films with no In.", "r²SCAN": -0.02, "LAK": -0.08, "HSE06": -0.06}, {"member": "cell 6, site 152, Zn 68 (3 O and 1 H)", "note": "Its form is shallow in r²SCAN, and may ionise in a larger cell. Its form is of a sort that in HSE06 is almost never as stable as charge +1, except in Ga-rich films with no In.", "r²SCAN": 0.2, "LAK": 0.11, "HSE06": 0.12}, {"member": "cell 6, site 71, from a later search, Zn 63 (5 O and 1 H)", "note": "Its form is shallow in r²SCAN, and may ionise in a larger cell. Its form is of a sort that in HSE06 is almost never as stable as charge +1, except in Ga-rich films with no In.", "r²SCAN": 0.0, "LAK": 0.01, "HSE06": -0.05}, {"member": "cell 7, site 113, from a later search, Zn 61 (3 O and 1 H)", "note": "Its form leaves a lasting rearrangement of the film. Its form is of a sort that in HSE06 is almost never as stable as charge +1, except in Ga-rich films with no In.", "r²SCAN": -0.18, "LAK": -0.27, "HSE06": -0.22}, {"member": "cell 7, site 115, Zn 64 (4 O and 1 H)", "note": "Its form is shallow in r²SCAN, and may ionise in a larger cell. Its form lies over another that a wider search found at its site. Its form is of a sort that in HSE06 is almost never as stable as charge +1, except in Ga-rich films with no In. Its form relaxes to another structure in HSE06.", "r²SCAN": 0.04, "LAK": 0.0, "HSE06": -0.02}, {"member": "cell 8, site 108, Zn 65 (3 O and 1 H)", "note": "Its form is shallow in r²SCAN, and may ionise in a larger cell. Its form lies over another that a wider search found at its site. Its form is of a sort that in HSE06 is almost never as stable as charge +1, except in Ga-rich films with no In.", "r²SCAN": -0.24, "LAK": -0.3, "HSE06": -0.34}, {"member": "cell 8, site 108, from a later search, Zn 56 (3 O and 1 H)", "note": "Its form is shallow in r²SCAN, and may ionise in a larger cell. Its form is of a sort that in HSE06 is almost never as stable as charge +1, except in Ga-rich films with no In.", "r²SCAN": 0.18, "LAK": 0.14, "HSE06": 0.14}], "agreement": {"margin": 0.05, "all methods": {"on_each_member's_sign": {"agree": 7, "disagree": 0, "too_close_to_tell": 7}, "on_each_pair's_order": {"agree": 67, "disagree": 0, "too_close_to_tell": 24}}, "LAK against r²SCAN": {"on_each_member's_sign": {"agree": 7, "disagree": 0, "too_close_to_tell": 7}, "on_each_pair's_order": {"agree": 70, "disagree": 0, "too_close_to_tell": 21}, "mean_difference": -0.0379, "mean_absolute_difference_as_percent_of_the_mean_size": 23.4, "mean_absolute_difference_in_changes_between_members_as_percent_of_their_mean_size": 13.0}, "HSE06 against r²SCAN": {"on_each_member's_sign": {"agree": 7, "disagree": 0, "too_close_to_tell": 7}, "on_each_pair's_order": {"agree": 68, "disagree": 0, "too_close_to_tell": 23}, "mean_difference": -0.0407, "mean_absolute_difference_as_percent_of_the_mean_size": 27.7, "mean_absolute_difference_in_changes_between_members_as_percent_of_their_mean_size": 11.8}}}, {"quantity": "the In 3d shift of the nearest metal to an H on metal at charge −1 (with two electrons trapped on metals), with the hole, in eV", "methods_and_checks": ["Plane-wave PAW DFT in VASP 6.6.1, with the potentials In_d, Ga_d_GW, Zn, O and H, at 450 eV, in a periodic amorphous cell of about 72 metal atoms, made self-consistent at the one k-point (¼, ¼, ¼). Each run begins with a rough one in PBEsol, which in a charged cell gives a BRMIX warning, as it starts from neutral atoms. Every run is a single point at a structure that r²SCAN relaxed in our DFT code, in a cell that a learned potential had quenched. A defect's structure is a minimum from a search about one site. It needn't be the lowest there, nor its charge the stable one. The cell has one defect for about 100 O, and a uniform background cancels any charge. Its O are matched to the perfect film's by the least movement, which also names any vacant site, and a distance from the defect is from the nearest of that site and its H. r²SCAN and LAK are meta-GGAs, and HSE06 is a screened hybrid. A shift is a core electron's binding energy, as XPS sees it, less its element's mean in the perfect cell. An initial-state shift has no hole, and is that of the depth of r²SCAN's 1s level, for the metals too. A shift with the hole comes from the cost in total energy of taking an electron from one atom's O 1s, In 3d, Ga 2p or Zn 2p shell and out of the cell, while the valence electrons relax, without spin, and the atoms and the other core electrons are held. That cost less the 1s level's depth is set against its mean over eight O, or two atoms of that metal, drawn at random from the perfect cell, and the difference is added to the initial-state shift. A defect's cell is aligned with the perfect one on the levels of the half of the atoms that lie furthest from the defect. The atoms described are any hydroxyl's O, the nearest metal to any H on metal and, where electrons are trapped, the nearby metal or pair of metals whose spheres gain most s electrons in r²SCAN. Beside an H, those must also match the metals that hold the electrons in our DFT code. If that leaves no O or no metal, the most changed one is added, which is that within 4 Å whose 1s level the defect moves most, up or down. In, Ga and Zn count as bonded to O within 2.65, 2.35 and 2.5 Å, and to H within 2.45, 2.2 and 2.25, and H to O within 1.3. An initial-state shift can have the wrong sign beside a defect: in our first 450 or so defects, r²SCAN's hole added 0.4 to 1.0 eV at a hydroxyl, and took 0.3 to 1.0 eV from a metal with trapped electrons, 0.2 ± 0.1 from a hydride's metal and 0.1 ± 0.2 from an O beside a vacancy. Beside a charged defect that was alone, with no free carriers, the shifts would be roughly 0.2 eV higher for each positive charge and lower for each negative one, which can be 100% of them, and that isn't added. The few drawn atoms leave the zero of the shifts with a hole unsure by about 0.04 eV, or 8% of a shift of 0.5 eV. In five defects' cells, a cutoff of 600 eV or four k-points moved r²SCAN's shifts by at most 0.01 eV, or 2% of their mean size. Between gases, such shifts were within about 5% of those of PySCF with all electrons, though each metal had only two or three gases. No larger cell was tried, and no second code has repeated a film. Against hydroxyls' measured O 1s shifts in eight crystalline hydroxides and oxyhydroxides, r²SCAN's were 14% (0.16 eV) off on average, mostly too small, which passes our bar of 25%. LAK's and HSE06's were 12% off. In amorphous InGaZnO₄, ZnGa₂O₄ and ZnAl₂O₄, seven separations of O 1s from a metal's line, less the same in that metal's own oxide, were 92% (0.23 eV) off in r²SCAN, which misses that bar, though the sources themselves scatter by 0.1 to 0.3 eV. The shifts of metal–metal bonds in GaSe and InSe had the right sign and were 33% too small, but are too few for a test. No shift at a vacancy or a hydride was checked."], "members": [{"member": "cell 2, site 106, In 17 (5 O and 1 H)", "note": "Its form is shallow in r²SCAN, and may ionise in a larger cell. Its form is of a sort that in HSE06 is almost never as stable as charge +1, except in Ga-rich films with no In.", "r²SCAN": 0.11, "LAK": 0.14, "HSE06": 0.08}, {"member": "cell 2, site 160, In 14 (5 O and 1 H)", "note": "Its form is shallow in r²SCAN, and may ionise in a larger cell. Its form is of a sort that in HSE06 is almost never as stable as charge +1, except in Ga-rich films with no In.", "r²SCAN": 0.0, "LAK": 0.01, "HSE06": -0.05}, {"member": "cell 3, site 136, from a later search, In 39 (3 O and 1 H)", "note": "Its form lies over another that a wider search found at its site. Its form is of a sort that in HSE06 is almost never as stable as charge +1, except in Ga-rich films with no In.", "r²SCAN": -0.08, "LAK": -0.11, "HSE06": -0.1}, {"member": "cell 4, site 114, from a later search, In 28 (5 O and 1 H)", "note": "Its form is shallow in r²SCAN, and may ionise in a larger cell. Its form is of a sort that in HSE06 is almost never as stable as charge +1, except in Ga-rich films with no In.", "r²SCAN": -0.14, "LAK": -0.16, "HSE06": -0.16}, {"member": "cell 5, site 126, In 0 (5 O and 1 H)", "note": "Its form is shallow in r²SCAN, and may ionise in a larger cell. Its form lies over another that a wider search found at its site. Its form is of a sort that in HSE06 is almost never as stable as charge +1, except in Ga-rich films with no In.", "r²SCAN": -0.07, "LAK": -0.07, "HSE06": -0.08}, {"member": "cell 5, site 99, In 40 (5 O and 1 H)", "note": "Its form is shallow in r²SCAN, and may ionise in a larger cell. Its form leaves a lasting rearrangement of the film. Its form is of a sort that in HSE06 is almost never as stable as charge +1, except in Ga-rich films with no In.", "r²SCAN": -0.23, "LAK": -0.26, "HSE06": -0.27}, {"member": "cell 6, site 84, In 22 (5 O and 1 H)", "note": "Its form is shallow in r²SCAN, and may ionise in a larger cell. Its form lies over another that a wider search found at its site. Its form is of a sort that in HSE06 is almost never as stable as charge +1, except in Ga-rich films with no In.", "r²SCAN": 0.3, "LAK": 0.32, "HSE06": 0.3}, {"member": "cell 6, site 84, from a later search, In 16 (4 O and 1 H)", "note": "Its form is shallow in r²SCAN, and may ionise in a larger cell. Its form is of a sort that in HSE06 is almost never as stable as charge +1, except in Ga-rich films with no In.", "r²SCAN": -0.14, "LAK": -0.16, "HSE06": -0.16}, {"member": "cell 7, site 113, In 36 (4 O and 1 H)", "note": "Its form lies over another that a wider search found at its site. Its form is of a sort that in HSE06 is almost never as stable as charge +1, except in Ga-rich films with no In.", "r²SCAN": 0.26, "LAK": 0.24, "HSE06": 0.26}, {"member": "cell 7, site 151, In 5 (4 O and 1 H)", "note": "Its form is shallow in r²SCAN, and may ionise in a larger cell. Its form lies over another that a wider search found at its site. Its form is of a sort that in HSE06 is almost never as stable as charge +1, except in Ga-rich films with no In.", "r²SCAN": 0.01, "LAK": -0.01, "HSE06": -0.03}, {"member": "cell 7, site 151, from a later search, In 7 (4 O and 1 H)", "note": "Its form is shallow in r²SCAN, and may ionise in a larger cell. Its form lies over another that a wider search found at its site. Its form is of a sort that in HSE06 is almost never as stable as charge +1, except in Ga-rich films with no In.", "r²SCAN": -0.28, "LAK": -0.33, "HSE06": -0.32}], "agreement": {"margin": 0.05, "all methods": {"on_each_member's_sign": {"agree": 9, "disagree": 0, "too_close_to_tell": 2}, "on_each_pair's_order": {"agree": 45, "disagree": 0, "too_close_to_tell": 10}}, "LAK against r²SCAN": {"on_each_member's_sign": {"agree": 9, "disagree": 0, "too_close_to_tell": 2}, "on_each_pair's_order": {"agree": 48, "disagree": 0, "too_close_to_tell": 7}, "mean_difference": -0.0118, "mean_absolute_difference_as_percent_of_the_mean_size": 15.4, "mean_absolute_difference_in_changes_between_members_as_percent_of_their_mean_size": 12.7}, "HSE06 against r²SCAN": {"on_each_member's_sign": {"agree": 9, "disagree": 0, "too_close_to_tell": 2}, "on_each_pair's_order": {"agree": 47, "disagree": 0, "too_close_to_tell": 8}, "mean_difference": -0.0245, "mean_absolute_difference_as_percent_of_the_mean_size": 16.7, "mean_absolute_difference_in_changes_between_members_as_percent_of_their_mean_size": 9.2}}}, {"quantity": "the Ga 2p shift of a metal with a share of the trapped electrons at charge −1 (with two electrons trapped on metals), with the hole, in eV", "methods_and_checks": ["Plane-wave PAW DFT in VASP 6.6.1, with the potentials In_d, Ga_d_GW, Zn, O and H, at 450 eV, in a periodic amorphous cell of about 72 metal atoms, made self-consistent at the one k-point (¼, ¼, ¼). Each run begins with a rough one in PBEsol, which in a charged cell gives a BRMIX warning, as it starts from neutral atoms. Every run is a single point at a structure that r²SCAN relaxed in our DFT code, in a cell that a learned potential had quenched. A defect's structure is a minimum from a search about one site. It needn't be the lowest there, nor its charge the stable one. The cell has one defect for about 100 O, and a uniform background cancels any charge. Its O are matched to the perfect film's by the least movement, which also names any vacant site, and a distance from the defect is from the nearest of that site and its H. r²SCAN and LAK are meta-GGAs, and HSE06 is a screened hybrid. A shift is a core electron's binding energy, as XPS sees it, less its element's mean in the perfect cell. An initial-state shift has no hole, and is that of the depth of r²SCAN's 1s level, for the metals too. A shift with the hole comes from the cost in total energy of taking an electron from one atom's O 1s, In 3d, Ga 2p or Zn 2p shell and out of the cell, while the valence electrons relax, without spin, and the atoms and the other core electrons are held. That cost less the 1s level's depth is set against its mean over eight O, or two atoms of that metal, drawn at random from the perfect cell, and the difference is added to the initial-state shift. A defect's cell is aligned with the perfect one on the levels of the half of the atoms that lie furthest from the defect. The atoms described are any hydroxyl's O, the nearest metal to any H on metal and, where electrons are trapped, the nearby metal or pair of metals whose spheres gain most s electrons in r²SCAN. Beside an H, those must also match the metals that hold the electrons in our DFT code. If that leaves no O or no metal, the most changed one is added, which is that within 4 Å whose 1s level the defect moves most, up or down. In, Ga and Zn count as bonded to O within 2.65, 2.35 and 2.5 Å, and to H within 2.45, 2.2 and 2.25, and H to O within 1.3. An initial-state shift can have the wrong sign beside a defect: in our first 450 or so defects, r²SCAN's hole added 0.4 to 1.0 eV at a hydroxyl, and took 0.3 to 1.0 eV from a metal with trapped electrons, 0.2 ± 0.1 from a hydride's metal and 0.1 ± 0.2 from an O beside a vacancy. Beside a charged defect that was alone, with no free carriers, the shifts would be roughly 0.2 eV higher for each positive charge and lower for each negative one, which can be 100% of them, and that isn't added. The few drawn atoms leave the zero of the shifts with a hole unsure by about 0.04 eV, or 8% of a shift of 0.5 eV. In five defects' cells, a cutoff of 600 eV or four k-points moved r²SCAN's shifts by at most 0.01 eV, or 2% of their mean size. Between gases, such shifts were within about 5% of those of PySCF with all electrons, though each metal had only two or three gases. No larger cell was tried, and no second code has repeated a film. Against hydroxyls' measured O 1s shifts in eight crystalline hydroxides and oxyhydroxides, r²SCAN's were 14% (0.16 eV) off on average, mostly too small, which passes our bar of 25%. LAK's and HSE06's were 12% off. In amorphous InGaZnO₄, ZnGa₂O₄ and ZnAl₂O₄, seven separations of O 1s from a metal's line, less the same in that metal's own oxide, were 92% (0.23 eV) off in r²SCAN, which misses that bar, though the sources themselves scatter by 0.1 to 0.3 eV. The shifts of metal–metal bonds in GaSe and InSe had the right sign and were 33% too small, but are too few for a test. No shift at a vacancy or a hydride was checked."], "members": [{"member": "cell 2, site 159, Ga 53 (3 O)", "note": "Its form is shallow in r²SCAN, and may ionise in a larger cell. Its form lies over another that a wider search found at its site. Its form is of a sort that in HSE06 is almost never as stable as charge +1, except in Ga-rich films with no In.", "r²SCAN": -0.38, "LAK": -0.44, "HSE06": -0.41}, {"member": "cell 3, site 118, Ga 43 (3 O)", "note": "Its form is shallow in r²SCAN, and may ionise in a larger cell. Its form lies over another that a wider search found at its site. Its form is of a sort that in HSE06 is almost never as stable as charge +1, except in Ga-rich films with no In.", "r²SCAN": -0.53, "LAK": -0.62, "HSE06": -0.55}, {"member": "cell 3, site 136, Ga 55 (3 O)", "note": "Its form is shallow in r²SCAN, and may ionise in a larger cell. Its form leaves a lasting rearrangement of the film. Its form lies over another that a wider search found at its site. Its form is of a sort that in HSE06 is almost never as stable as charge +1, except in Ga-rich films with no In.", "r²SCAN": -0.83, "LAK": -0.92, "HSE06": -0.9}, {"member": "cell 3, site 136, from a later search, Ga 50 (3 O)", "note": "Its form lies over another that a wider search found at its site. Its form is of a sort that in HSE06 is almost never as stable as charge +1, except in Ga-rich films with no In.", "r²SCAN": -0.27, "LAK": -0.28, "HSE06": -0.27}, {"member": "cell 3, site 71, Ga 48 (3 O)", "note": "Its form lies over another that a wider search found at its site. Its form is of a sort that in HSE06 is almost never as stable as charge +1, except in Ga-rich films with no In.", "r²SCAN": -0.54, "LAK": -0.59, "HSE06": -0.55}, {"member": "cell 4, site 114, Ga 46 (3 O)", "note": "Its form is shallow in r²SCAN, and may ionise in a larger cell. Its form lies over another that a wider search found at its site. Its form is of a sort that in HSE06 is almost never as stable as charge +1, except in Ga-rich films with no In.", "r²SCAN": -0.3, "LAK": -0.32, "HSE06": -0.35}, {"member": "cell 4, site 160, Ga 44 (3 O)", "note": "Its form lies over another that a wider search found at its site. Its form is of a sort that in HSE06 is almost never as stable as charge +1, except in Ga-rich films with no In.", "r²SCAN": -0.05, "LAK": -0.02, "HSE06": -0.06}, {"member": "cell 5, site 126, Ga 44 (3 O)", "note": "Its form is shallow in r²SCAN, and may ionise in a larger cell. Its form lies over another that a wider search found at its site. Its form is of a sort that in HSE06 is almost never as stable as charge +1, except in Ga-rich films with no In.", "r²SCAN": -0.69, "LAK": -0.77, "HSE06": -0.71}, {"member": "cell 5, site 99, Ga 53 (3 O)", "note": "Its form is shallow in r²SCAN, and may ionise in a larger cell. Its form leaves a lasting rearrangement of the film. Its form is of a sort that in HSE06 is almost never as stable as charge +1, except in Ga-rich films with no In.", "r²SCAN": -0.83, "LAK": -0.96, "HSE06": -0.9}, {"member": "cell 6, site 71, from a later search, Ga 42 (3 O)", "note": "Its form is shallow in r²SCAN, and may ionise in a larger cell. Its form is of a sort that in HSE06 is almost never as stable as charge +1, except in Ga-rich films with no In.", "r²SCAN": -0.92, "LAK": -0.98, "HSE06": -1.0}, {"member": "cell 6, site 84, Ga 55 (3 O)", "note": "Its form is shallow in r²SCAN, and may ionise in a larger cell. Its form lies over another that a wider search found at its site. Its form is of a sort that in HSE06 is almost never as stable as charge +1, except in Ga-rich films with no In.", "r²SCAN": -0.37, "LAK": -0.42, "HSE06": -0.39}, {"member": "cell 7, site 113, Ga 48 (3 O)", "note": "Its form lies over another that a wider search found at its site. Its form is of a sort that in HSE06 is almost never as stable as charge +1, except in Ga-rich films with no In.", "r²SCAN": 0.11, "LAK": 0.07, "HSE06": 0.13}, {"member": "cell 7, site 113, from a later search, Ga 48 (3 O)", "note": "Its form leaves a lasting rearrangement of the film. Its form is of a sort that in HSE06 is almost never as stable as charge +1, except in Ga-rich films with no In.", "r²SCAN": -0.16, "LAK": -0.21, "HSE06": -0.14}, {"member": "cell 7, site 115, Ga 47 (3 O)", "note": "Its form is shallow in r²SCAN, and may ionise in a larger cell. Its form lies over another that a wider search found at its site. Its form is of a sort that in HSE06 is almost never as stable as charge +1, except in Ga-rich films with no In. Its form relaxes to another structure in HSE06.", "r²SCAN": -0.54, "LAK": -0.54, "HSE06": -0.58}], "agreement": {"margin": 0.05, "all methods": {"on_each_member's_sign": {"agree": 13, "disagree": 0, "too_close_to_tell": 1}, "on_each_pair's_order": {"agree": 83, "disagree": 0, "too_close_to_tell": 8}}, "LAK against r²SCAN": {"on_each_member's_sign": {"agree": 13, "disagree": 0, "too_close_to_tell": 1}, "on_each_pair's_order": {"agree": 84, "disagree": 0, "too_close_to_tell": 7}, "mean_difference": -0.05, "mean_absolute_difference_as_percent_of_the_mean_size": 11.7, "mean_absolute_difference_in_changes_between_members_as_percent_of_their_mean_size": 13.2}, "HSE06 against r²SCAN": {"on_each_member's_sign": {"agree": 13, "disagree": 0, "too_close_to_tell": 1}, "on_each_pair's_order": {"agree": 84, "disagree": 0, "too_close_to_tell": 7}, "mean_difference": -0.0271, "mean_absolute_difference_as_percent_of_the_mean_size": 7.1, "mean_absolute_difference_in_changes_between_members_as_percent_of_their_mean_size": 10.3}}}, {"quantity": "the Zn 2p shift of the nearest metal to an H on metal at charge +1, with the hole, in eV", "methods_and_checks": ["Plane-wave PAW DFT in VASP 6.6.1, with the potentials In_d, Ga_d_GW, Zn, O and H, at 450 eV, in a periodic amorphous cell of about 72 metal atoms, made self-consistent at the one k-point (¼, ¼, ¼). Each run begins with a rough one in PBEsol, which in a charged cell gives a BRMIX warning, as it starts from neutral atoms. Every run is a single point at a structure that r²SCAN relaxed in our DFT code, in a cell that a learned potential had quenched. A defect's structure is a minimum from a search about one site. It needn't be the lowest there, nor its charge the stable one. The cell has one defect for about 100 O, and a uniform background cancels any charge. Its O are matched to the perfect film's by the least movement, which also names any vacant site, and a distance from the defect is from the nearest of that site and its H. r²SCAN and LAK are meta-GGAs, and HSE06 is a screened hybrid. A shift is a core electron's binding energy, as XPS sees it, less its element's mean in the perfect cell. An initial-state shift has no hole, and is that of the depth of r²SCAN's 1s level, for the metals too. A shift with the hole comes from the cost in total energy of taking an electron from one atom's O 1s, In 3d, Ga 2p or Zn 2p shell and out of the cell, while the valence electrons relax, without spin, and the atoms and the other core electrons are held. That cost less the 1s level's depth is set against its mean over eight O, or two atoms of that metal, drawn at random from the perfect cell, and the difference is added to the initial-state shift. A defect's cell is aligned with the perfect one on the levels of the half of the atoms that lie furthest from the defect. The atoms described are any hydroxyl's O, the nearest metal to any H on metal and, where electrons are trapped, the nearby metal or pair of metals whose spheres gain most s electrons in r²SCAN. Beside an H, those must also match the metals that hold the electrons in our DFT code. If that leaves no O or no metal, the most changed one is added, which is that within 4 Å whose 1s level the defect moves most, up or down. In, Ga and Zn count as bonded to O within 2.65, 2.35 and 2.5 Å, and to H within 2.45, 2.2 and 2.25, and H to O within 1.3. An initial-state shift can have the wrong sign beside a defect: in our first 450 or so defects, r²SCAN's hole added 0.4 to 1.0 eV at a hydroxyl, and took 0.3 to 1.0 eV from a metal with trapped electrons, 0.2 ± 0.1 from a hydride's metal and 0.1 ± 0.2 from an O beside a vacancy. Beside a charged defect that was alone, with no free carriers, the shifts would be roughly 0.2 eV higher for each positive charge and lower for each negative one, which can be 100% of them, and that isn't added. The few drawn atoms leave the zero of the shifts with a hole unsure by about 0.04 eV, or 8% of a shift of 0.5 eV. In five defects' cells, a cutoff of 600 eV or four k-points moved r²SCAN's shifts by at most 0.01 eV, or 2% of their mean size. Between gases, such shifts were within about 5% of those of PySCF with all electrons, though each metal had only two or three gases. No larger cell was tried, and no second code has repeated a film. Against hydroxyls' measured O 1s shifts in eight crystalline hydroxides and oxyhydroxides, r²SCAN's were 14% (0.16 eV) off on average, mostly too small, which passes our bar of 25%. LAK's and HSE06's were 12% off. In amorphous InGaZnO₄, ZnGa₂O₄ and ZnAl₂O₄, seven separations of O 1s from a metal's line, less the same in that metal's own oxide, were 92% (0.23 eV) off in r²SCAN, which misses that bar, though the sources themselves scatter by 0.1 to 0.3 eV. The shifts of metal–metal bonds in GaSe and InSe had the right sign and were 33% too small, but are too few for a test. No shift at a vacancy or a hydride was checked."], "members": [{"member": "cell 2, site 159, Zn 65 (3 O and 1 H)", "r²SCAN": 0.27, "LAK": 0.29, "HSE06": 0.27}, {"member": "cell 3, site 118, Zn 59 (4 O and 1 H)", "r²SCAN": 0.14, "LAK": 0.17, "HSE06": 0.14}, {"member": "cell 4, site 144, Zn 57 (3 O and 1 H)", "r²SCAN": 0.59, "LAK": 0.58, "HSE06": 0.63}, {"member": "cell 6, site 152, Zn 68 (3 O and 1 H)", "r²SCAN": 0.18, "LAK": 0.1, "HSE06": 0.17}, {"member": "cell 8, site 108, Zn 65 (4 O and 1 H)", "r²SCAN": 0.06, "LAK": 0.02, "HSE06": 0.0}, {"member": "cell 8, site 110, Zn 69 (3 O and 1 H)", "r²SCAN": 0.62, "LAK": 0.59, "HSE06": 0.61}], "agreement": {"margin": 0.05, "all methods": {"on_each_member's_sign": {"agree": 5, "disagree": 0, "too_close_to_tell": 1}, "on_each_pair's_order": {"agree": 13, "disagree": 0, "too_close_to_tell": 2}}, "LAK against r²SCAN": {"on_each_member's_sign": {"agree": 5, "disagree": 0, "too_close_to_tell": 1}, "on_each_pair's_order": {"agree": 13, "disagree": 0, "too_close_to_tell": 2}, "mean_difference": -0.0183, "mean_absolute_difference_as_percent_of_the_mean_size": 11.3, "mean_absolute_difference_in_changes_between_members_as_percent_of_their_mean_size": 17.7}, "HSE06 against r²SCAN": {"on_each_member's_sign": {"agree": 5, "disagree": 0, "too_close_to_tell": 1}, "on_each_pair's_order": {"agree": 13, "disagree": 0, "too_close_to_tell": 2}, "mean_difference": -0.00667, "mean_absolute_difference_as_percent_of_the_mean_size": 6.5, "mean_absolute_difference_in_changes_between_members_as_percent_of_their_mean_size": 12.7}}}, {"quantity": "the Zn 2p shift of a metal with a share of the trapped electrons at charge −1 (with two electrons trapped on metals), with the hole, in eV", "methods_and_checks": ["Plane-wave PAW DFT in VASP 6.6.1, with the potentials In_d, Ga_d_GW, Zn, O and H, at 450 eV, in a periodic amorphous cell of about 72 metal atoms, made self-consistent at the one k-point (¼, ¼, ¼). Each run begins with a rough one in PBEsol, which in a charged cell gives a BRMIX warning, as it starts from neutral atoms. Every run is a single point at a structure that r²SCAN relaxed in our DFT code, in a cell that a learned potential had quenched. A defect's structure is a minimum from a search about one site. It needn't be the lowest there, nor its charge the stable one. The cell has one defect for about 100 O, and a uniform background cancels any charge. Its O are matched to the perfect film's by the least movement, which also names any vacant site, and a distance from the defect is from the nearest of that site and its H. r²SCAN and LAK are meta-GGAs, and HSE06 is a screened hybrid. A shift is a core electron's binding energy, as XPS sees it, less its element's mean in the perfect cell. An initial-state shift has no hole, and is that of the depth of r²SCAN's 1s level, for the metals too. A shift with the hole comes from the cost in total energy of taking an electron from one atom's O 1s, In 3d, Ga 2p or Zn 2p shell and out of the cell, while the valence electrons relax, without spin, and the atoms and the other core electrons are held. That cost less the 1s level's depth is set against its mean over eight O, or two atoms of that metal, drawn at random from the perfect cell, and the difference is added to the initial-state shift. A defect's cell is aligned with the perfect one on the levels of the half of the atoms that lie furthest from the defect. The atoms described are any hydroxyl's O, the nearest metal to any H on metal and, where electrons are trapped, the nearby metal or pair of metals whose spheres gain most s electrons in r²SCAN. Beside an H, those must also match the metals that hold the electrons in our DFT code. If that leaves no O or no metal, the most changed one is added, which is that within 4 Å whose 1s level the defect moves most, up or down. In, Ga and Zn count as bonded to O within 2.65, 2.35 and 2.5 Å, and to H within 2.45, 2.2 and 2.25, and H to O within 1.3. An initial-state shift can have the wrong sign beside a defect: in our first 450 or so defects, r²SCAN's hole added 0.4 to 1.0 eV at a hydroxyl, and took 0.3 to 1.0 eV from a metal with trapped electrons, 0.2 ± 0.1 from a hydride's metal and 0.1 ± 0.2 from an O beside a vacancy. Beside a charged defect that was alone, with no free carriers, the shifts would be roughly 0.2 eV higher for each positive charge and lower for each negative one, which can be 100% of them, and that isn't added. The few drawn atoms leave the zero of the shifts with a hole unsure by about 0.04 eV, or 8% of a shift of 0.5 eV. In five defects' cells, a cutoff of 600 eV or four k-points moved r²SCAN's shifts by at most 0.01 eV, or 2% of their mean size. Between gases, such shifts were within about 5% of those of PySCF with all electrons, though each metal had only two or three gases. No larger cell was tried, and no second code has repeated a film. Against hydroxyls' measured O 1s shifts in eight crystalline hydroxides and oxyhydroxides, r²SCAN's were 14% (0.16 eV) off on average, mostly too small, which passes our bar of 25%. LAK's and HSE06's were 12% off. In amorphous InGaZnO₄, ZnGa₂O₄ and ZnAl₂O₄, seven separations of O 1s from a metal's line, less the same in that metal's own oxide, were 92% (0.23 eV) off in r²SCAN, which misses that bar, though the sources themselves scatter by 0.1 to 0.3 eV. The shifts of metal–metal bonds in GaSe and InSe had the right sign and were 33% too small, but are too few for a test. No shift at a vacancy or a hydride was checked."], "members": [{"member": "cell 3, site 118, from a later search, Zn 69 (2 O and 1 H)", "note": "Its form is shallow in r²SCAN, and may ionise in a larger cell. Its form leaves a lasting rearrangement of the film. Its form is of a sort that in HSE06 is almost never as stable as charge +1, except in Ga-rich films with no In.", "r²SCAN": 0.18, "LAK": 0.08, "HSE06": 0.09}, {"member": "cell 4, site 114, Zn 67 (3 O)", "note": "Its form is shallow in r²SCAN, and may ionise in a larger cell. Its form lies over another that a wider search found at its site. Its form is of a sort that in HSE06 is almost never as stable as charge +1, except in Ga-rich films with no In.", "r²SCAN": -0.07, "LAK": -0.16, "HSE06": -0.16}, {"member": "cell 4, site 144, Zn 56 (3 O)", "note": "Its form is shallow in r²SCAN, and may ionise in a larger cell. Its form lies over another that a wider search found at its site. Its form is of a sort that in HSE06 is almost never as stable as charge +1, except in Ga-rich films with no In.", "r²SCAN": 0.01, "LAK": -0.03, "HSE06": -0.06}, {"member": "cell 4, site 144, Zn 57 (2 O)", "note": "Its form is shallow in r²SCAN, and may ionise in a larger cell. Its form lies over another that a wider search found at its site. Its form is of a sort that in HSE06 is almost never as stable as charge +1, except in Ga-rich films with no In.", "r²SCAN": 0.27, "LAK": 0.23, "HSE06": 0.22}, {"member": "cell 8, site 108, from a later search, Zn 65 (3 O)", "note": "Its form is shallow in r²SCAN, and may ionise in a larger cell. Its form is of a sort that in HSE06 is almost never as stable as charge +1, except in Ga-rich films with no In.", "r²SCAN": -0.09, "LAK": -0.17, "HSE06": -0.19}], "agreement": {"margin": 0.05, "all methods": {"on_each_member's_sign": {"agree": 4, "disagree": 0, "too_close_to_tell": 1}, "on_each_pair's_order": {"agree": 9, "disagree": 0, "too_close_to_tell": 1}}, "LAK against r²SCAN": {"on_each_member's_sign": {"agree": 4, "disagree": 0, "too_close_to_tell": 1}, "on_each_pair's_order": {"agree": 9, "disagree": 0, "too_close_to_tell": 1}, "mean_difference": -0.07, "mean_absolute_difference_as_percent_of_the_mean_size": 56.5, "mean_absolute_difference_in_changes_between_members_as_percent_of_their_mean_size": 17.5}, "HSE06 against r²SCAN": {"on_each_member's_sign": {"agree": 4, "disagree": 0, "too_close_to_tell": 1}, "on_each_pair's_order": {"agree": 9, "disagree": 0, "too_close_to_tell": 1}, "mean_difference": -0.08, "mean_absolute_difference_as_percent_of_the_mean_size": 64.5, "mean_absolute_difference_in_changes_between_members_as_percent_of_their_mean_size": 12.4}}}]}